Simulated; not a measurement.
{"material": "NiGe on AlGaAs₂(110)", "family": "semiconductors under one contact", "design": {"semiconductor": "AlGaAs2", "face": "(110)", "contact": "NiGe"}, "name": "NiGe on AlGaAs₂(110)", "semiconductor": "AlGaAs2", "semiconductor_face": "(110)", "contact": "NiGe", "contact_structure": "MnP type", "contact_space_group": "Pnma", "spin": "none, so any magnetic order is left out", "terminating_element": null, "segregated_element": null, "method": "Periodic cells of alternating semiconductor and contact, each with two interfaces and its own orientation of the contact, which takes the strain. The learned potential PET-MAD chose each cell's endings and arrangement. Our DFT code then relaxed all but the semiconductor's middle in r²SCAN (PAW, 480 eV). A barrier joins r²SCAN's Fermi level to the bulk's HSE06 band edges through the electrostatic potential in that middle, with spin–orbit coupling in the valence edge. It and the interface energy are means of the cell's two interfaces. The interface energy is against the bulk semiconductor and the strained contact, whose strain energy is the learned potential's, at the chemical potentials given, which are in the middle of any range that is left free, and against the pure element for any added atoms. That with no reservoir has each cell at the potentials that favour it least, of those that the two crystals allow with the difference between the two mixed elements held as given. A relaxation has settled once its forces are under 0.12 eV/Å and the next step promises under 0.03 eV, or once they are under 0.35 eV/Å and two steps have gained under 0.03 eV.", "check_against_measurements": {"summary": "The calculated electron barriers were compared with 84 published values, for cleanly laid metals and a few silicides on 16 semiconductors, and their difference between two semiconductors under one contact was 0.42 eV off (root mean square), or 0.38 eV without two partly finished cases. Diamond, SiC, GaN and ZnO were then set aside, as their barriers had been 0.6 to 1.2 eV off in separate checks of changing the contact, and on the other eleven it was 0.30 eV off, against 0.58 eV for predicting none, with barriers that were 0.16 eV too low on average, and nearly 0.4 eV on ZnS, ZnTe and CdTe. The difference between two contacts on one III–V crystal was worse than predicting none, and so was that between two nitrides or other such compounds on Si or Ge. On Ge, counting a later comparison, six of the seven contacts that were calculated under 0.35 eV measure 0.49 to 0.60. The ordered alloys, InAs, GaSb, AlSb, AlP, BP, BAs, BeTe, CdSe, the polar faces of CdS, compound contacts on any of these but Si and Ge, hole barriers, interface energies and the effect of changing the face are unchecked.", "properties": {"electron barrier": {"bar": "missed, with an error in a change of 0.42 eV, against a bar of 0.40 and 1.50 for predicting no change, once two partly finished cases are counted", "least_change_taken_as_resolved": "0.45 eV"}}, "failed": {"a barrier's change between two contacts on one III–V crystal": "an error in a change of 0.22 eV, against a bar of 0.40 and 0.17 for predicting no change", "a barrier's change between two nitrides or other such compounds on Si or Ge": "an error in a change of 0.36 eV, against a bar of 0.40 and 0.26 for predicting no change"}}, "notes": ["arsenic's chemical potential is against its layers as r²SCAN relaxed them, which lie much further apart than in grey arsenic", "every interface is clean and at 0 K; the search lets the outer 3 to 4 Å of each crystal mix, which for a reactive metal can take up most or all of the contact, as that may be only 11 Å thick", "the search is short and can miss the lowest arrangement, and the barriers have no image lowering or band bending", "the k-mesh is shifted to leave out the zone's centre, so states at a band's very edge aren't sampled; a negative barrier means that the Fermi level lies in the band, and its size is rough", "VASP supplied the band edges' small steps from the k-mesh to the true extrema, and the spin–orbit shift", "the two mixed elements' chemical potentials differ as the energies of formation of AlAs and GaAs do, or as nearly as the contact allows", "AlGaAs₂ is an ordered crystal, which stands for the alloy with equal parts", "a parent compound's calculated gap is 0.2 to 0.4 eV too narrow, so this crystal's is probably narrower than the real alloy's"], "electron_barrier_eV": 0.88, "hole_barrier_eV": 0.86, "hse06_band_gap_eV": 1.74, "interface_energy_J_per_m2": 1.19, "interface_energy_with_no_reservoir_J_per_m2": 1.36, "values_are": "means over the cells", "cells_without_a_result": 0, "barrier_standard_error_eV": 0.07, "barrier_standard_error_is": "from the 0.14 eV by which such a contact's cells usually scatter", "chemical_potentials_against_the_elements_eV": {"Al": -0.79, "Ga": -0.45, "As": -0.45, "Ni": -0.26, "Ge": -0.26}, "cells": [{"contact_face": "(100)", "contact_strains_percent": [-2.4, -3.0], "area_angstrom2": 113.8, "formula": "Al35As65Ga30Ge60Ni73", "electron_barrier_eV": 0.79, "hole_barrier_eV": 0.95, "interface_energy_J_per_m2": 1.1, "k_mesh": [6, 2, 1], "largest_force_eV_per_angstrom": 0.057, "relaxation_settled": true, "thickest_mixed_layer_angstrom": 0.4, "contact_atoms": 133, "contact_atoms_over_3.6_angstrom_from_the_semiconductors": 84, "structure_from_the_learned_potential": {"lattice_angstrom": [[0.0, 5.667, 0.0], [-20.073, 0.0, 0.0], [-5.68, -2.751, 40.907]], "species": ["Ni", "Ni", "Ni", "Ni", "Ni", "Ni", "Ni", "Ni", "Ni", "Ni", "Ni", "Ni", "Ge", "Ge", "Ge", "Ge", "Ge", "Ge", "Ge", "Ge", "Ge", "Ge", "Ge", "Ge", "Ni", "Ni", "Ni", "Ni", "Ni", "Ni", "Ni", "Ni", "Ni", "Ni", "Ni", "Ni", "Al", "Al", "Al", "Al", "Al", "Ni", "As", "As", "As", "As", "As", "As", "As", "Ga", "As", "As", "As", "Ga", "Ga", "Ga", "Ga", "Al", "Al", "Al", "Al", "Al", "As", "As", "As", "As", "As", "Ga", "As", "Ga", "As", "Ga", "As", "Ga", "As", "Ga", "As", "Al", "Al", "Al", "Al", "Al", "As", "As", "As", "As", "As", "Ga", "As", "Ga", "As", "Ga", "As", "Ga", "As", "Ga", "As", "Al", "Al", "Al", "Al", "Al", "As", "As", "As", "As", "As", "Ga", "As", "Ga", "As", "Ga", "As", "Ga", "As", "Ga", "As", "Al", "Al", "Al", "Al", "Al", "As", "As", "As", "As", "As", "Ga", "As", "Ga", "As", "Ga", "As", "Ga", "As", "Ga", "As", "As", "As", "As", "As", "As", "Al", "Al", "Al", "Al", "Al", "Ga", "Ga", "Ga", "Ga", "As", "As", "As", "Ga", "As", "As", "As", "As", "As", "As", "As", "Al", "Al", "Al", "Al", "Al", "Ni", "Ni", "Ni", "Ni", "Ni", "Ni", "Ni", "Ni", "Ni", "Ni", "Ni", "Ni", "Ge", "Ge", "Ge", "Ge", "Ge", "Ge", "Ge", "Ge", "Ge", "Ge", "Ge", "Ge", "Ni", "Ni", "Ni", "Ni", "Ni", "Ni", "Ni", "Ni", "Ni", "Ni", "Ni", "Ni", "Ge", "Ge", "Ge", "Ge", "Ge", "Ge", "Ge", "Ge", "Ge", "Ge", "Ge", "Ge", "Ni", "Ni", "Ni", "Ni", "Ni", "Ni", "Ni", "Ni", "Ni", "Ni", "Ni", "Ni", "Ge", "Ge", "Ge", "Ge", "Ge", "Ge", "Ge", "Ge", "Ge", "Ge", "Ge", "Ge", "Ni", "Ni", "Ni", "Ni", "Ni", "Ni", "Ni", "Ni", "Ni", "Ni", "Ni", "Ni", "Ge", "Ge", "Ge", "Ge", "Ge", "Ge", "Ge", "Ge", "Ge", "Ge", "Ge", "Ge"], "cartesian_positions_angstrom": [[-10.656, 2.591, -16.496], [-13.969, 2.579, -16.498], [-7.294, 2.556, -16.366], [-0.573, 2.564, -16.308], [-17.262, 2.562, -16.358], [-3.976, 2.528, -16.256], [-12.317, 0.478, -16.399], [-8.983, 0.456, -16.348], [-15.603, 0.478, -16.318], [-18.954, 0.424, -16.244], [-2.283, 0.404, -16.175], [-5.624, 0.404, -16.192], [-9.012, 3.886, -15.452], [-12.337, 3.883, -15.474], [-15.556, 3.888, -15.414], [-18.902, 3.812, -15.286], [-2.281, 3.807, -15.251], [-5.683, 3.808, -15.232], [-0.563, 1.028, -14.541], [-7.398, 1.044, -14.572], [-10.699, 1.158, -14.648], [-13.827, 1.233, -14.599], [-17.246, 1.057, -14.547], [-3.986, 0.981, -14.443], [-10.642, 3.384, -13.832], [-15.458, 5.49, -13.768], [-12.251, 5.39, -13.801], [-0.547, 3.218, -13.655], [-17.121, 3.31, -13.686], [-9.124, 5.417, -13.698], [-7.566, 3.21, -13.66], [-18.95, 5.388, -13.619], [-3.987, 3.172, -13.592], [-13.933, 3.485, -13.595], [-2.221, 5.344, -13.481], [-5.774, 5.352, -13.491], [-18.896, 2.105, -12.527], [-5.816, 2.022, -12.488], [-2.227, 1.974, -12.462], [-9.309, 1.948, -12.486], [-14.922, 1.76, -12.263], [-17.047, 0.634, -12.096], [-12.085, 3.834, -12.117], [-4.006, 4.786, -12.067], [-7.615, 4.797, -12.1], [-0.421, 4.763, -12.054], [-15.825, 4.147, -11.978], [-18.222, 1.438, -10.15], [-9.972, 1.378, -10.148], [-11.965, 5.514, -10.214], [-13.95, 1.33, -10.049], [-5.997, 1.548, -10.029], [-2.069, 1.544, -10.004], [-16.001, 5.672, -9.946], [-4.037, 5.79, -9.833], [-7.942, 5.729, -9.844], [-0.143, 5.72, -9.824], [-10.064, 2.786, -8.084], [-14.003, 2.808, -8.069], [-18.044, 2.806, -8.065], [-6.019, 2.865, -7.991], [-2.033, 2.871, -7.98], [-12.022, 4.239, -8.071], [-16.057, 4.199, -8.022], [-8.038, 4.196, -7.985], [-4.026, 4.253, -7.978], [-20.074, 4.195, -7.975], [-16.059, 0.0, -6.022], [-18.066, 1.422, -6.022], [-12.044, 0.0, -6.022], [-14.051, 1.422, -6.022], [-8.029, 0.0, -6.022], [-10.037, 1.422, -6.022], [-4.015, 0.0, -6.022], [-6.022, 1.422, -6.022], [0.0, 0.0, -6.022], [-2.007, 1.422, -6.022], [-18.066, 2.833, -4.015], [-14.051, 2.833, -4.015], [-10.037, 2.833, -4.015], [-6.022, 2.833, -4.015], [-2.007, 2.833, -4.015], [-16.059, 4.245, -4.015], [-12.044, 4.245, -4.015], [-8.029, 4.245, -4.015], [-4.015, 4.245, -4.015], [0.0, 4.245, -4.015], [-16.059, 0.0, -2.007], [-18.066, 1.422, -2.007], [-12.044, 0.0, -2.007], [-14.051, 1.422, -2.007], [-8.029, 0.0, -2.007], [-10.037, 1.422, -2.007], [-4.015, 0.0, -2.007], [-6.022, 1.422, -2.007], [0.0, 0.0, -2.007], [-2.007, 1.422, -2.007], [-18.066, 2.833, 0.0], [-14.051, 2.833, 0.0], [-10.037, 2.833, 0.0], [-6.022, 2.833, 0.0], [-2.007, 2.833, 0.0], [-16.059, 4.245, 0.0], [-12.044, 4.245, 0.0], [-8.029, 4.245, 0.0], [-4.015, 4.245, 0.0], [0.0, 4.245, 0.0], [-16.059, 0.0, 2.007], [-18.066, 1.422, 2.007], [-12.044, 0.0, 2.007], [-14.051, 1.422, 2.007], [-8.029, 0.0, 2.007], [-10.037, 1.422, 2.007], [-4.015, 0.0, 2.007], [-6.022, 1.422, 2.007], [0.0, 0.0, 2.007], [-2.007, 1.422, 2.007], [-18.066, 2.833, 4.015], [-14.051, 2.833, 4.015], [-10.037, 2.833, 4.015], [-6.022, 2.833, 4.015], [-2.007, 2.833, 4.015], [-16.059, 4.245, 4.015], [-12.044, 4.245, 4.015], [-8.029, 4.245, 4.015], [-4.015, 4.245, 4.015], [0.0, 4.245, 4.015], [-16.059, 0.0, 6.022], [-18.066, 1.422, 6.022], [-12.044, 0.0, 6.022], [-14.051, 1.422, 6.022], [-8.029, 0.0, 6.022], [-10.037, 1.422, 6.022], [-4.015, 0.0, 6.022], [-6.022, 1.422, 6.022], [0.0, 0.0, 6.022], [-2.007, 1.422, 6.022], [-0.012, 4.156, 7.984], [-8.03, 4.273, 7.99], [-12.059, 4.209, 7.992], [-4.006, 4.22, 7.99], [-16.061, 4.229, 8.086], [-6.033, 2.891, 7.978], [-10.03, 2.888, 7.983], [-2.01, 2.783, 8.065], [-14.087, 2.795, 8.081], [-18.047, 2.772, 8.088], [-11.954, 5.761, 9.837], [-8.016, 5.838, 9.828], [-4.087, 5.774, 9.831], [-0.042, 5.53, 9.972], [-6.036, 1.585, 10.016], [-9.997, 1.579, 10.022], [-18.073, 1.24, 10.072], [-16.008, 5.515, 10.224], [-2.033, 1.402, 10.125], [-14.004, 1.389, 10.142], [-19.956, 4.086, 12.037], [-7.98, 4.843, 12.063], [-11.608, 4.855, 12.096], [-4.36, 4.871, 12.091], [-16.102, 3.863, 12.136], [-18.889, 1.828, 12.293], [-13.309, 1.998, 12.464], [-2.673, 2.043, 12.486], [-9.813, 2.086, 12.478], [-6.164, 2.084, 12.473], [-9.759, 5.416, 13.48], [-6.2, 5.424, 13.48], [-17.942, 3.598, 13.614], [-7.982, 3.241, 13.587], [-11.568, 3.268, 13.651], [-4.422, 3.286, 13.644], [-13.113, 5.488, 13.693], [-2.842, 5.505, 13.677], [-19.599, 5.588, 13.717], [-16.205, 5.468, 13.79], [-1.234, 3.484, 13.784], [-14.608, 3.451, 13.821], [-7.976, 1.053, 14.421], [-17.871, 1.248, 14.575], [-1.196, 1.222, 14.568], [-11.381, 1.109, 14.564], [-14.672, 1.236, 14.65], [-4.56, 1.118, 14.551], [-9.678, 3.878, 15.224], [-6.27, 3.88, 15.224], [-19.598, 3.979, 15.393], [-16.326, 3.949, 15.45], [-2.898, 3.945, 15.396], [-12.994, 3.963, 15.451], [-9.615, 0.479, 16.186], [-6.307, 0.483, 16.178], [-19.617, 0.564, 16.307], [-2.923, 0.532, 16.296], [-16.307, 0.554, 16.371], [-12.962, 0.531, 16.345], [-7.969, 2.6, 16.245], [-11.282, 2.625, 16.359], [-4.623, 2.639, 16.335], [-17.982, 2.662, 16.445], [-1.218, 2.675, 16.41], [-14.641, 2.67, 16.488], [-11.241, 4.892, 17.371], [-14.619, 4.943, 17.46], [-17.985, 4.94, 17.446], [-1.254, 4.949, 17.398], [-4.651, 4.902, 17.337], [-7.954, 4.847, 17.292], [-9.579, 2.004, 17.976], [-12.907, 2.067, 18.08], [-16.302, 2.084, 18.118], [-19.669, 2.078, 18.078], [-2.973, 2.075, 18.024], [-6.318, 2.012, 17.961], [-9.557, 5.457, 19.047], [-12.881, 5.486, 19.073], [-16.29, 5.509, 19.088], [-19.685, 5.51, 19.065], [-3.004, 5.491, 19.031], [-6.327, 5.459, 19.034], [-11.198, 3.339, 19.104], [-14.581, 3.352, 19.149], [-17.992, 3.365, 19.143], [-1.306, 3.362, 19.099], [-4.683, 3.344, 19.076], [-7.944, 3.335, 19.073], [-11.204, 1.104, 20.134], [-14.567, 1.096, 20.138], [-17.992, 1.106, 20.124], [-1.327, 1.108, 20.099], [-4.675, 1.11, 20.118], [-7.94, 1.116, 20.146], [-9.571, 3.944, 20.816], [-12.875, 3.936, 20.791], [-16.276, 3.932, 20.776], [-19.708, 3.938, 20.759], [-3.008, 3.946, 20.758], [-6.313, 3.944, 20.808], [-9.588, 0.504, 21.866], [-12.88, 0.513, 21.808], [-16.277, 0.526, 21.751], [-19.705, 0.528, 21.739], [-2.985, 0.524, 21.791], [-6.3, 0.507, 21.861], [-11.227, 2.633, 21.882], [-14.572, 2.666, 21.836], [-17.996, 2.68, 21.804], [-1.322, 2.663, 21.81], [-4.644, 2.641, 21.872], [-7.946, 2.626, 21.914], [-11.258, 4.853, 22.935], [-14.6, 4.911, 22.827], [-17.992, 4.921, 22.76], [-1.293, 4.89, 22.811], [-4.61, 4.879, 22.915], [-7.952, 4.858, 22.972], [-9.622, 2.035, 23.623], [-12.935, 2.071, 23.536], [-16.312, 2.115, 23.435], [-19.678, 2.108, 23.432], [-2.921, 2.08, 23.527], [-6.275, 2.062, 23.605]]}, "structure_relaxed_in_r2scan": {"lattice_angstrom": [[0.0, 5.667, 0.0], [-20.073, 0.0, 0.0], [-5.683, -2.768, 40.902]], "species": ["Ni", "Ni", "Ni", "Ni", "Ni", "Ni", "Ni", "Ni", "Ni", "Ni", "Ni", "Ni", "Ge", "Ge", "Ge", "Ge", "Ge", "Ge", "Ge", "Ge", "Ge", "Ge", "Ge", "Ge", "Ni", "Ni", "Ni", "Ni", "Ni", "Ni", "Ni", "Ni", "Ni", "Ni", "Ni", "Ni", "Al", "Al", "Al", "Al", "Al", "Ni", "As", "As", "As", "As", "As", "As", "As", "Ga", "As", "As", "As", "Ga", "Ga", "Ga", "Ga", "Al", "Al", "Al", "Al", "Al", "As", "As", "As", "As", "As", "Ga", "As", "Ga", "As", "Ga", "As", "Ga", "As", "Ga", "As", "Al", "Al", "Al", "Al", "Al", "As", "As", "As", "As", "As", "Ga", "As", "Ga", "As", "Ga", "As", "Ga", "As", "Ga", "As", "Al", "Al", "Al", "Al", "Al", "As", "As", "As", "As", "As", "Ga", "As", "Ga", "As", "Ga", "As", "Ga", "As", "Ga", "As", "Al", "Al", "Al", "Al", "Al", "As", "As", "As", "As", "As", "Ga", "As", "Ga", "As", "Ga", "As", "Ga", "As", "Ga", "As", "As", "As", "As", "As", "As", "Al", "Al", "Al", "Al", "Al", "Ga", "Ga", "Ga", "Ga", "As", "As", "As", "Ga", "As", "As", "As", "As", "As", "As", "As", "Al", "Al", "Al", "Al", "Al", "Ni", "Ni", "Ni", "Ni", "Ni", "Ni", "Ni", "Ni", "Ni", "Ni", "Ni", "Ni", "Ge", "Ge", "Ge", "Ge", "Ge", "Ge", "Ge", "Ge", "Ge", "Ge", "Ge", "Ge", "Ni", "Ni", "Ni", "Ni", "Ni", "Ni", "Ni", "Ni", "Ni", "Ni", "Ni", "Ni", "Ge", "Ge", "Ge", "Ge", "Ge", "Ge", "Ge", "Ge", "Ge", "Ge", "Ge", "Ge", "Ni", "Ni", "Ni", "Ni", "Ni", "Ni", "Ni", "Ni", "Ni", "Ni", "Ni", "Ni", "Ge", "Ge", "Ge", "Ge", "Ge", "Ge", "Ge", "Ge", "Ge", "Ge", "Ge", "Ge", "Ni", "Ni", "Ni", "Ni", "Ni", "Ni", "Ni", "Ni", "Ni", "Ni", "Ni", "Ni", "Ge", "Ge", "Ge", "Ge", "Ge", "Ge", "Ge", "Ge", "Ge", "Ge", "Ge", "Ge"], "cartesian_positions_angstrom": [[-10.666, 2.618, -16.5], [-13.976, 2.602, -16.511], [-7.289, 2.557, -16.334], [-0.561, 2.552, -16.266], [-17.25, 2.58, -16.354], [-3.977, 2.525, -16.209], [-12.328, 0.501, -16.415], [-8.981, 0.477, -16.341], [-15.59, 0.501, -16.329], [-18.959, 0.44, -16.232], [-2.285, 0.418, -16.142], [-5.618, 0.421, -16.166], [-9.008, 3.91, -15.452], [-12.349, 3.913, -15.46], [-15.554, 3.934, -15.42], [-18.89, 3.839, -15.292], [-2.269, 3.818, -15.244], [-5.686, 3.83, -15.22], [-0.536, 1.014, -14.485], [-7.405, 1.044, -14.526], [-10.712, 1.179, -14.664], [-13.85, 1.249, -14.609], [-17.229, 1.054, -14.577], [-3.986, 0.98, -14.395], [-10.642, 3.393, -13.849], [-15.472, 5.509, -13.754], [-12.267, 5.422, -13.791], [-0.507, 3.226, -13.666], [-17.102, 3.271, -13.706], [-9.159, 5.441, -13.706], [-7.575, 3.218, -13.672], [-18.881, 5.387, -13.602], [-3.983, 3.177, -13.597], [-13.952, 3.506, -13.621], [-2.217, 5.344, -13.472], [-5.771, 5.36, -13.48], [-18.885, 2.117, -12.521], [-5.825, 2.037, -12.5], [-2.203, 1.993, -12.48], [-9.31, 1.951, -12.501], [-14.872, 1.801, -12.259], [-17.009, 0.742, -12.103], [-12.11, 3.814, -12.148], [-4.007, 4.761, -12.073], [-7.647, 4.799, -12.12], [-0.394, 4.768, -12.075], [-15.894, 4.156, -11.984], [-18.218, 1.445, -10.132], [-9.968, 1.369, -10.146], [-11.968, 5.507, -10.24], [-13.967, 1.311, -10.028], [-5.994, 1.522, -10.032], [-2.062, 1.518, -10.012], [-16.029, 5.673, -9.944], [-4.032, 5.769, -9.824], [-7.946, 5.708, -9.847], [-0.12, 5.706, -9.825], [-10.06, 2.781, -8.095], [-14.006, 2.815, -8.075], [-18.048, 2.804, -8.067], [-6.02, 2.857, -8.005], [-2.026, 2.862, -7.997], [-12.018, 4.249, -8.076], [-16.061, 4.2, -8.009], [-8.042, 4.193, -7.974], [-4.023, 4.241, -7.966], [-20.071, 4.192, -7.961], [-16.059, 0.0, -6.022], [-18.066, 1.422, -6.022], [-12.044, 0.0, -6.022], [-14.051, 1.422, -6.022], [-8.029, 0.0, -6.022], [-10.037, 1.422, -6.022], [-4.015, 0.0, -6.022], [-6.022, 1.422, -6.022], [0.0, 0.0, -6.022], [-2.007, 1.422, -6.022], [-18.066, 2.833, -4.015], [-14.051, 2.833, -4.015], [-10.037, 2.833, -4.015], [-6.022, 2.833, -4.015], [-2.007, 2.833, -4.015], [-16.059, 4.245, -4.015], [-12.044, 4.245, -4.015], [-8.029, 4.245, -4.015], [-4.015, 4.245, -4.015], [0.0, 4.245, -4.015], [-16.059, 0.0, -2.007], [-18.066, 1.422, -2.007], [-12.044, 0.0, -2.007], [-14.051, 1.422, -2.007], [-8.029, 0.0, -2.007], [-10.037, 1.422, -2.007], [-4.015, 0.0, -2.007], [-6.022, 1.422, -2.007], [0.0, 0.0, -2.007], [-2.007, 1.422, -2.007], [-18.066, 2.833, 0.0], [-14.051, 2.833, 0.0], [-10.037, 2.833, 0.0], [-6.022, 2.833, 0.0], [-2.007, 2.833, 0.0], [-16.059, 4.245, 0.0], [-12.044, 4.245, 0.0], [-8.029, 4.245, 0.0], [-4.015, 4.245, 0.0], [0.0, 4.245, 0.0], [-16.059, 0.0, 2.007], [-18.066, 1.422, 2.007], [-12.044, 0.0, 2.007], [-14.051, 1.422, 2.007], [-8.029, 0.0, 2.007], [-10.037, 1.422, 2.007], [-4.015, 0.0, 2.007], [-6.022, 1.422, 2.007], [0.0, 0.0, 2.007], [-2.007, 1.422, 2.007], [-18.066, 2.833, 4.015], [-14.051, 2.833, 4.015], [-10.037, 2.833, 4.015], [-6.022, 2.833, 4.015], [-2.007, 2.833, 4.015], [-16.059, 4.245, 4.015], [-12.044, 4.245, 4.015], [-8.029, 4.245, 4.015], [-4.015, 4.245, 4.015], [0.0, 4.245, 4.015], [-16.059, 0.0, 6.022], [-18.066, 1.422, 6.022], [-12.044, 0.0, 6.022], [-14.051, 1.422, 6.022], [-8.029, 0.0, 6.022], [-10.037, 1.422, 6.022], [-4.015, 0.0, 6.022], [-6.022, 1.422, 6.022], [0.0, 0.0, 6.022], [-2.007, 1.422, 6.022], [-0.012, 4.161, 7.976], [-8.03, 4.26, 7.975], [-12.061, 4.203, 7.977], [-4.005, 4.212, 7.974], [-16.062, 4.24, 8.09], [-6.031, 2.881, 7.992], [-10.031, 2.877, 7.997], [-2.009, 2.78, 8.072], [-14.086, 2.793, 8.095], [-18.05, 2.776, 8.101], [-11.959, 5.735, 9.84], [-8.016, 5.812, 9.822], [-4.088, 5.751, 9.826], [-0.051, 5.514, 9.987], [-6.039, 1.559, 10.018], [-9.997, 1.55, 10.024], [-18.096, 1.238, 10.062], [-16.018, 5.518, 10.25], [-2.044, 1.389, 10.116], [-13.999, 1.38, 10.14], [-19.962, 4.11, 12.065], [-7.974, 4.821, 12.07], [-11.633, 4.858, 12.117], [-4.327, 4.853, 12.097], [-16.108, 3.848, 12.16], [-18.878, 1.838, 12.302], [-13.304, 1.994, 12.479], [-2.667, 2.024, 12.488], [-9.82, 2.097, 12.486], [-6.148, 2.099, 12.483], [-9.75, 5.418, 13.471], [-6.183, 5.418, 13.468], [-17.952, 3.594, 13.635], [-7.975, 3.242, 13.593], [-11.575, 3.271, 13.662], [-4.387, 3.284, 13.654], [-13.152, 5.501, 13.695], [-2.808, 5.51, 13.673], [-19.576, 5.609, 13.736], [-16.225, 5.486, 13.778], [-1.248, 3.471, 13.793], [-14.603, 3.455, 13.832], [-7.967, 1.046, 14.371], [-17.869, 1.271, 14.585], [-1.174, 1.223, 14.585], [-11.391, 1.097, 14.514], [-14.686, 1.249, 14.664], [-4.549, 1.107, 14.512], [-9.681, 3.892, 15.209], [-6.256, 3.889, 15.214], [-19.602, 4.002, 15.392], [-16.329, 3.969, 15.436], [-2.902, 3.963, 15.407], [-12.987, 3.973, 15.447], [-9.608, 0.486, 16.156], [-6.316, 0.486, 16.148], [-19.608, 0.571, 16.33], [-2.921, 0.541, 16.286], [-16.312, 0.567, 16.383], [-12.955, 0.54, 16.337], [-7.97, 2.59, 16.2], [-11.274, 2.613, 16.322], [-4.62, 2.625, 16.3], [-17.988, 2.68, 16.457], [-1.214, 2.68, 16.41], [-14.646, 2.682, 16.495], [-11.218, 4.895, 17.363], [-14.617, 4.957, 17.449], [-17.972, 4.952, 17.466], [-1.259, 4.958, 17.405], [-4.671, 4.907, 17.332], [-7.957, 4.85, 17.287], [-9.571, 2.026, 17.94], [-12.882, 2.086, 18.056], [-16.298, 2.099, 18.12], [-19.673, 2.098, 18.088], [-2.996, 2.089, 18.01], [-6.328, 2.026, 17.921], [-9.544, 5.475, 19.056], [-12.865, 5.501, 19.068], [-16.268, 5.517, 19.099], [-19.687, 5.52, 19.065], [-3.027, 5.503, 19.033], [-6.343, 5.477, 19.044], [-11.182, 3.354, 19.119], [-14.559, 3.36, 19.14], [-17.988, 3.37, 19.155], [-1.327, 3.364, 19.099], [-4.714, 3.351, 19.083], [-7.941, 3.345, 19.093], [-11.194, 1.119, 20.122], [-14.549, 1.109, 20.133], [-17.982, 1.103, 20.124], [-1.344, 1.11, 20.09], [-4.692, 1.122, 20.114], [-7.939, 1.138, 20.138], [-9.566, 3.962, 20.824], [-12.865, 3.947, 20.788], [-16.256, 3.934, 20.776], [-19.711, 3.938, 20.75], [-3.03, 3.948, 20.751], [-6.319, 3.96, 20.818], [-9.58, 0.514, 21.843], [-12.86, 0.524, 21.799], [-16.259, 0.531, 21.752], [-19.715, 0.528, 21.724], [-3.011, 0.527, 21.77], [-6.315, 0.514, 21.852], [-11.215, 2.65, 21.874], [-14.556, 2.676, 21.837], [-17.986, 2.687, 21.797], [-1.337, 2.672, 21.8], [-4.663, 2.653, 21.871], [-7.953, 2.642, 21.908], [-11.244, 4.866, 22.96], [-14.584, 4.923, 22.836], [-17.994, 4.937, 22.744], [-1.308, 4.906, 22.798], [-4.621, 4.89, 22.93], [-7.958, 4.874, 23.009], [-9.62, 2.029, 23.627], [-12.919, 2.076, 23.539], [-16.313, 2.124, 23.433], [-19.678, 2.115, 23.404], [-2.931, 2.08, 23.514], [-6.29, 2.059, 23.612]]}}, {"contact_face": "(100)", "contact_strains_percent": [-0.3, -5.0], "area_angstrom2": 113.8, "formula": "Al35As76Ga40Ge60Ni74", "electron_barrier_eV": 0.81, "hole_barrier_eV": 0.93, "interface_energy_J_per_m2": 1.19, "rough_electron_barriers_at_the_semiconductors_upper_and_lower_faces_from_the_field_in_its_middle_eV": [0.75, 0.87], "k_mesh": [4, 2, 1], "largest_force_eV_per_angstrom": 0.107, "relaxation_settled": true, "thickest_mixed_layer_angstrom": 0.6, "contact_atoms": 134, "contact_atoms_over_3.6_angstrom_from_the_semiconductors": 85, "structure_from_the_learned_potential": {"lattice_angstrom": [[-8.029, 5.667, 0.0], [-4.015, -11.333, 0.0], [1.676, -3.948, 45.243]], "species": ["Ni", "Ni", "Ni", "Ni", "Ni", "Ni", "Ni", "Ni", "Ni", "Ni", "Ni", "Ni", "Ge", "Ge", "Ge", "Ge", "Ge", "Ge", "Ge", "Ge", "Ge", "Ge", "Ge", "Ge", "Ni", "Ni", "Ni", "Ni", "Ni", "Ni", "Ni", "Ni", "Ni", "Ni", "Ni", "Ga", "Ni", "Ga", "As", "Ni", "As", "As", "Ga", "Ni", "Ga", "Ga", "As", "As", "Al", "Al", "As", "As", "As", "Al", "Al", "As", "Al", "As", "As", "As", "As", "As", "Ga", "Ga", "Ga", "Ga", "As", "Ga", "Al", "Al", "Al", "Al", "Al", "As", "As", "As", "As", "As", "Ga", "As", "Ga", "As", "Ga", "As", "Ga", "As", "Ga", "As", "Al", "Al", "Al", "Al", "Al", "As", "As", "As", "As", "As", "Ga", "As", "Ga", "As", "Ga", "As", "Ga", "As", "Ga", "As", "Al", "Al", "Al", "Al", "Al", "As", "As", "As", "As", "As", "Ga", "As", "Ga", "As", "Ga", "As", "Ga", "As", "Ga", "As", "Al", "Al", "Al", "Al", "Al", "As", "As", "As", "As", "As", "Ga", "As", "Ga", "As", "Ga", "As", "Ga", "As", "Ga", "As", "As", "As", "As", "As", "As", "Al", "Al", "Al", "Al", "Al", "Ga", "Ga", "As", "Ga", "Ga", "Ga", "As", "As", "As", "As", "Al", "As", "As", "As", "Al", "As", "As", "Al", "Al", "Al", "As", "Ga", "Ga", "Ga", "Ga", "As", "Ga", "As", "As", "As", "As", "Ni", "Ni", "Ni", "Ni", "Ni", "Ni", "Ni", "Ni", "Ni", "Ni", "Ni", "Ni", "Ge", "Ge", "Ge", "Ge", "Ge", "Ge", "Ge", "Ge", "Ge", "Ge", "Ge", "Ge", "Ni", "Ni", "Ni", "Ni", "Ni", "Ni", "Ni", "Ni", "Ni", "Ni", "Ni", "Ni", "Ge", "Ge", "Ge", "Ge", "Ge", "Ge", "Ge", "Ge", "Ge", "Ge", "Ge", "Ge", "Ni", "Ni", "Ni", "Ni", "Ni", "Ni", "Ni", "Ni", "Ni", "Ni", "Ni", "Ni", "Ge", "Ge", "Ge", "Ge", "Ge", "Ge", "Ge", "Ge", "Ge", "Ge", "Ge", "Ge", "Ni", "Ni", "Ni", "Ni", "Ni", "Ni", "Ni", "Ni", "Ni", "Ni", "Ni", "Ni", "Ge", "Ge", "Ge", "Ge", "Ge", "Ge", "Ge", "Ge", "Ge", "Ge", "Ge", "Ge"], "cartesian_positions_angstrom": [[-0.331, -0.232, -18.518], [-6.35, -2.967, -18.478], [-3.612, -5.021, -18.429], [-3.713, -2.178, -18.433], [-9.024, -1.15, -18.346], [-9.752, -5.005, -18.387], [-2.956, 1.739, -18.338], [-5.669, 3.628, -18.324], [-8.935, 1.514, -18.351], [-7.081, -6.858, -18.326], [-4.365, -8.818, -18.33], [-6.464, -0.23, -18.225], [-2.444, -0.366, -17.435], [-5.793, -4.956, -17.416], [-8.416, -3.249, -17.334], [-7.832, 3.497, -17.268], [-5.051, 1.612, -17.222], [-3.091, -6.941, -17.137], [-2.655, -3.686, -16.875], [-11.423, -4.731, -16.757], [-5.35, -1.788, -16.713], [-8.834, -6.284, -16.637], [-5.936, -8.326, -16.571], [-8.225, 0.081, -16.511], [-6.652, -6.258, -15.767], [-3.185, -1.772, -15.759], [-0.854, -0.59, -15.706], [-6.146, 3.13, -15.648], [-4.221, -5.177, -15.673], [-3.245, 1.024, -15.664], [-9.339, -1.939, -15.638], [-5.983, 0.272, -15.579], [-8.764, 2.279, -15.532], [-3.748, -8.49, -15.529], [-7.665, -3.951, -15.179], [-7.901, -8.24, -14.718], [-5.132, -2.97, -14.588], [-7.132, -1.75, -14.576], [-5.333, -9.929, -14.349], [-8.792, -6.089, -14.323], [-9.826, -3.856, -14.246], [-2.747, -3.701, -14.228], [-7.121, 4.868, -14.189], [-8.477, 0.082, -14.144], [-2.783, -6.408, -14.155], [-4.227, -0.442, -14.08], [-6.856, 1.712, -13.96], [-6.006, -5.04, -13.944], [-5.97, -8.552, -12.214], [-6.038, -2.818, -12.206], [-8.123, -7.165, -12.203], [-8.105, -1.272, -12.119], [-3.956, -7.122, -12.067], [-2.082, -2.747, -11.984], [-9.988, -2.854, -11.958], [-8.047, 4.247, -11.965], [-6.1, 2.78, -11.838], [-4.082, -1.342, -11.851], [-6.04, -4.247, -10.16], [-1.989, 1.487, -10.09], [-2.008, -4.252, -10.06], [-9.986, -4.32, -10.033], [-7.988, -5.745, -10.108], [-4.018, -5.665, -10.089], [-8.042, 5.706, -10.016], [-8.024, -0.006, -10.01], [-6.033, 1.385, -9.895], [-3.984, 0.082, -9.895], [-6.033, -2.872, -8.079], [-10.037, -2.852, -8.042], [-6.003, -8.489, -8.034], [-2.006, -2.844, -8.031], [-6.032, 2.879, -7.979], [-4.005, -7.076, -8.055], [-8.01, -7.093, -8.044], [-8.033, -1.45, -8.031], [-8.05, 4.262, -8.025], [-4.016, -1.452, -7.999], [-8.029, -5.667, -6.022], [-6.022, 1.422, -6.022], [-8.029, 0.0, -6.022], [-10.037, -4.245, -6.022], [-4.015, -5.667, -6.022], [-6.022, -9.911, -6.022], [-4.015, 0.0, -6.022], [-6.022, -4.245, -6.022], [0.0, 0.0, -6.022], [-2.007, -4.245, -6.022], [-6.022, 2.833, -4.015], [-10.037, -2.833, -4.015], [-6.022, -8.5, -4.015], [-6.022, -2.833, -4.015], [-2.007, -2.833, -4.015], [-8.029, -7.089, -4.015], [-8.029, -1.422, -4.015], [-4.015, -7.089, -4.015], [-4.015, -1.422, -4.015], [-8.029, 4.245, -4.015], [-8.029, -5.667, -2.007], [-6.022, 1.422, -2.007], [-8.029, 0.0, -2.007], [-10.037, -4.245, -2.007], [-4.015, -5.667, -2.007], [-6.022, -9.911, -2.007], [-4.015, 0.0, -2.007], [-6.022, -4.245, -2.007], [0.0, 0.0, -2.007], [-2.007, -4.245, -2.007], [-6.022, 2.833, 0.0], [-10.037, -2.833, 0.0], [-6.022, -8.5, 0.0], [-6.022, -2.833, 0.0], [-2.007, -2.833, 0.0], [-8.029, -7.089, 0.0], [-8.029, -1.422, 0.0], [-4.015, -7.089, 0.0], [-4.015, -1.422, 0.0], [-8.029, 4.245, 0.0], [-8.029, -5.667, 2.007], [-6.022, 1.422, 2.007], [-8.029, 0.0, 2.007], [-10.037, -4.245, 2.007], [-4.015, -5.667, 2.007], [-6.022, -9.911, 2.007], [-4.015, 0.0, 2.007], [-6.022, -4.245, 2.007], [0.0, 0.0, 2.007], [-2.007, -4.245, 2.007], [-6.022, 2.833, 4.015], [-10.037, -2.833, 4.015], [-6.022, -8.5, 4.015], [-6.022, -2.833, 4.015], [-2.007, -2.833, 4.015], [-8.029, -7.089, 4.015], [-8.029, -1.422, 4.015], [-4.015, -7.089, 4.015], [-4.015, -1.422, 4.015], [-8.029, 4.245, 4.015], [-8.029, -5.667, 6.022], [-6.022, 1.422, 6.022], [-8.029, 0.0, 6.022], [-10.037, -4.245, 6.022], [-4.015, -5.667, 6.022], [-6.022, -9.911, 6.022], [-4.015, 0.0, 6.022], [-6.022, -4.245, 6.022], [0.0, 0.0, 6.022], [-2.007, -4.245, 6.022], [-4.039, -7.102, 8.008], [-8.023, -7.119, 8.015], [-8.044, 4.216, 8.028], [-8.031, -1.424, 8.04], [-4.0, -1.401, 8.053], [-10.052, -2.826, 7.995], [-6.012, -2.802, 8.013], [-2.012, -2.836, 8.022], [-6.028, -8.535, 8.066], [-6.025, 2.804, 8.065], [-8.001, -5.612, 9.937], [-4.041, -5.602, 9.933], [-10.094, -4.351, 9.894], [-8.1, 5.599, 10.051], [-8.037, -0.009, 10.052], [-3.961, 0.005, 10.08], [-2.0, -4.285, 10.02], [-6.013, -4.172, 10.05], [-6.002, 1.382, 10.126], [-2.0, 1.457, 10.176], [-10.125, -2.92, 11.803], [-4.004, -7.046, 11.882], [-7.998, -6.959, 11.957], [-8.146, -1.521, 11.999], [-5.988, 2.966, 12.006], [-8.111, 4.155, 12.057], [-3.921, -1.493, 12.055], [-6.058, -2.773, 12.087], [-2.026, -3.031, 12.097], [-6.031, -8.383, 12.189], [-10.344, -4.2, 13.837], [-8.32, -5.556, 13.943], [-3.794, -6.185, 14.104], [-2.947, -0.742, 14.208], [-7.94, 5.269, 14.276], [-6.268, -3.781, 14.338], [-8.751, -1.381, 14.407], [-5.66, 2.838, 14.453], [-2.414, -3.905, 14.516], [-6.097, -0.486, 14.708], [-6.019, -8.833, 14.7], [-4.512, -4.422, 15.692], [-1.433, -2.108, 15.755], [-1.61, 0.475, 15.769], [-2.185, -5.938, 15.834], [-9.997, -3.064, 15.838], [-3.994, 2.289, 15.936], [-7.237, -2.385, 15.948], [-7.199, -5.092, 15.969], [-4.739, -7.116, 15.953], [-6.697, 4.132, 16.011], [-6.5, 1.459, 16.05], [-4.157, -0.341, 16.1], [-9.448, -5.249, 16.69], [-8.72, 1.454, 16.709], [-4.078, -9.167, 16.743], [-3.522, -2.438, 16.819], [-6.847, -7.174, 16.868], [-6.165, -0.557, 17.172], [-0.447, -0.946, 17.469], [-9.096, -1.825, 17.508], [-3.798, -5.772, 17.575], [-6.341, -3.825, 17.665], [-3.064, 0.9, 17.672], [-5.693, 2.816, 17.709], [-1.714, -2.818, 18.489], [-10.395, -3.758, 18.5], [-7.764, -5.637, 18.559], [-5.039, -7.615, 18.558], [-9.691, 0.198, 18.536], [-10.381, -6.429, 18.568], [-7.119, 1.027, 18.639], [-4.234, -3.719, 18.635], [-4.938, -10.288, 18.616], [-4.341, -0.964, 18.676], [-7.616, -8.396, 18.7], [-7.068, -1.841, 18.752], [-8.353, -3.641, 19.67], [-4.968, 1.094, 19.717], [-5.621, -5.568, 19.653], [-2.214, -0.806, 19.667], [-2.916, -7.392, 19.623], [-7.67, 3.063, 19.65], [-8.024, -0.281, 20.321], [-8.665, -6.902, 20.289], [-5.278, -2.255, 20.339], [-5.912, -8.833, 20.34], [-2.551, -4.072, 20.302], [-11.273, -4.985, 20.292], [-10.01, -3.165, 21.36], [-6.704, 1.553, 21.339], [-7.326, -5.09, 21.316], [-3.956, -0.381, 21.337], [-4.614, -6.99, 21.346], [-1.284, -2.252, 21.372], [-7.418, -2.334, 21.377], [-4.042, 2.398, 21.395], [-4.674, -4.283, 21.365], [-1.323, 0.465, 21.401], [-10.101, -0.456, 21.398], [-6.75, 4.301, 21.384], [-9.434, -5.224, 22.407], [-6.086, -0.503, 22.392], [-6.754, -7.122, 22.394], [-3.406, -2.42, 22.395], [-4.069, -9.009, 22.449], [-8.796, 1.378, 22.451], [-9.086, -1.915, 23.091], [-5.774, 2.804, 23.05], [-6.409, -3.831, 23.023], [-3.066, 0.91, 23.051], [-3.757, -5.694, 23.089], [-8.43, 4.685, 23.103], [-10.373, -3.79, 24.119], [-7.056, 0.95, 24.07], [-7.717, -5.666, 24.072], [-4.348, -0.946, 24.07], [-5.068, -7.495, 24.083], [-1.743, -2.79, 24.127], [-6.935, -1.814, 24.121], [-7.688, -8.378, 24.125], [-4.329, -3.641, 24.138], [-4.976, -10.278, 24.156], [-9.688, 0.116, 24.17], [-10.324, -6.504, 24.144], [-8.244, -3.643, 25.159], [-4.937, 1.082, 25.125], [-5.638, -5.435, 25.187], [-2.279, -0.759, 25.219], [-2.945, -7.428, 25.148], [-7.641, 3.006, 25.159], [-7.926, -0.386, 25.778], [-8.623, -6.891, 25.835], [-5.205, -2.16, 25.843], [-5.968, -8.792, 25.775], [-2.667, -4.049, 25.855], [-11.308, -5.075, 25.841]]}, "structure_relaxed_in_r2scan": {"lattice_angstrom": [[-8.029, 5.667, 0.0], [-4.015, -11.333, 0.0], [1.682, -3.948, 45.289]], "species": ["Ni", "Ni", "Ni", "Ni", "Ni", "Ni", "Ni", "Ni", "Ni", "Ni", "Ni", "Ni", "Ge", "Ge", "Ge", "Ge", "Ge", "Ge", "Ge", "Ge", "Ge", "Ge", "Ge", "Ge", "Ni", "Ni", "Ni", "Ni", "Ni", "Ni", "Ni", "Ni", "Ni", "Ni", "Ni", "Ga", "Ni", "Ga", "As", "Ni", "As", "As", "Ga", "Ni", "Ga", "Ga", "As", "As", "Al", "Al", "As", "As", "As", "Al", "Al", "As", "Al", "As", "As", "As", "As", "As", "Ga", "Ga", "Ga", "Ga", "As", "Ga", "Al", "Al", "Al", "Al", "Al", "As", "As", "As", "As", "As", "Ga", "As", "Ga", "As", "Ga", "As", "Ga", "As", "Ga", "As", "Al", "Al", "Al", "Al", "Al", "As", "As", "As", "As", "As", "Ga", "As", "Ga", "As", "Ga", "As", "Ga", "As", "Ga", "As", "Al", "Al", "Al", "Al", "Al", "As", "As", "As", "As", "As", "Ga", "As", "Ga", "As", "Ga", "As", "Ga", "As", "Ga", "As", "Al", "Al", "Al", "Al", "Al", "As", "As", "As", "As", "As", "Ga", "As", "Ga", "As", "Ga", "As", "Ga", "As", "Ga", "As", "As", "As", "As", "As", "As", "Al", "Al", "Al", "Al", "Al", "Ga", "Ga", "As", "Ga", "Ga", "Ga", "As", "As", "As", "As", "Al", "As", "As", "As", "Al", "As", "As", "Al", "Al", "Al", "As", "Ga", "Ga", "Ga", "Ga", "As", "Ga", "As", "As", "As", "As", "Ni", "Ni", "Ni", "Ni", "Ni", "Ni", "Ni", "Ni", "Ni", "Ni", "Ni", "Ni", "Ge", "Ge", "Ge", "Ge", "Ge", "Ge", "Ge", "Ge", "Ge", "Ge", "Ge", "Ge", "Ni", "Ni", "Ni", "Ni", "Ni", "Ni", "Ni", "Ni", "Ni", "Ni", "Ni", "Ni", "Ge", "Ge", "Ge", "Ge", "Ge", "Ge", "Ge", "Ge", "Ge", "Ge", "Ge", "Ge", "Ni", "Ni", "Ni", "Ni", "Ni", "Ni", "Ni", "Ni", "Ni", "Ni", "Ni", "Ni", "Ge", "Ge", "Ge", "Ge", "Ge", "Ge", "Ge", "Ge", "Ge", "Ge", "Ge", "Ge", "Ni", "Ni", "Ni", "Ni", "Ni", "Ni", "Ni", "Ni", "Ni", "Ni", "Ni", "Ni", "Ge", "Ge", "Ge", "Ge", "Ge", "Ge", "Ge", "Ge", "Ge", "Ge", "Ge", "Ge"], "cartesian_positions_angstrom": [[-0.335, -0.206, -18.529], [-6.335, -2.962, -18.519], [-3.592, -5.017, -18.411], [-3.714, -2.188, -18.444], [-9.041, -1.127, -18.334], [-9.763, -5.023, -18.411], [-2.951, 1.755, -18.33], [-5.67, 3.632, -18.319], [-8.936, 1.5, -18.349], [-7.071, -6.868, -18.325], [-4.375, -8.828, -18.337], [-6.485, -0.226, -18.217], [-2.451, -0.365, -17.444], [-5.79, -4.95, -17.436], [-8.406, -3.254, -17.354], [-7.856, 3.502, -17.255], [-5.059, 1.597, -17.232], [-3.107, -6.965, -17.149], [-2.641, -3.662, -16.862], [-11.419, -4.756, -16.728], [-5.373, -1.816, -16.739], [-8.847, -6.249, -16.622], [-5.917, -8.314, -16.547], [-8.214, 0.104, -16.482], [-6.67, -6.235, -15.783], [-3.251, -1.751, -15.762], [-0.908, -0.577, -15.674], [-6.132, 3.152, -15.66], [-4.234, -5.159, -15.66], [-3.23, 1.04, -15.67], [-9.329, -1.941, -15.649], [-5.942, 0.226, -15.579], [-8.773, 2.274, -15.486], [-3.74, -8.494, -15.519], [-7.667, -3.978, -15.165], [-7.898, -8.215, -14.753], [-5.173, -3.017, -14.602], [-7.136, -1.752, -14.631], [-5.316, -9.923, -14.343], [-8.808, -6.092, -14.3], [-9.837, -3.845, -14.246], [-2.834, -3.657, -14.237], [-7.15, 4.859, -14.195], [-8.473, 0.05, -14.114], [-2.784, -6.392, -14.179], [-4.2, -0.4, -14.055], [-6.855, 1.685, -13.98], [-6.014, -5.09, -13.911], [-5.938, -8.542, -12.2], [-6.023, -2.813, -12.222], [-8.1, -7.186, -12.186], [-8.063, -1.277, -12.088], [-3.913, -7.127, -12.052], [-2.067, -2.762, -11.994], [-9.942, -2.854, -11.959], [-8.025, 4.216, -11.952], [-6.077, 2.747, -11.861], [-4.058, -1.334, -11.845], [-6.031, -4.248, -10.162], [-1.982, 1.482, -10.083], [-2.0, -4.253, -10.05], [-9.977, -4.325, -10.028], [-7.978, -5.753, -10.105], [-4.006, -5.662, -10.087], [-8.033, 5.7, -10.02], [-8.017, -0.008, -9.999], [-6.028, 1.385, -9.886], [-3.986, 0.083, -9.892], [-6.032, -2.871, -8.084], [-10.035, -2.854, -8.046], [-5.999, -8.487, -8.035], [-1.999, -2.838, -8.033], [-6.027, 2.882, -7.982], [-4.003, -7.071, -8.049], [-8.007, -7.089, -8.034], [-8.034, -1.447, -8.018], [-8.043, 4.269, -8.021], [-4.014, -1.447, -7.994], [-8.029, -5.667, -6.022], [-6.022, 1.422, -6.022], [-8.029, 0.0, -6.022], [-10.037, -4.245, -6.022], [-4.015, -5.667, -6.022], [-6.022, -9.911, -6.022], [-4.015, 0.0, -6.022], [-6.022, -4.245, -6.022], [0.0, 0.0, -6.022], [-2.007, -4.245, -6.022], [-6.022, 2.833, -4.015], [-10.037, -2.833, -4.015], [-6.022, -8.5, -4.015], [-6.022, -2.833, -4.015], [-2.007, -2.833, -4.015], [-8.029, -7.089, -4.015], [-8.029, -1.422, -4.015], [-4.015, -7.089, -4.015], [-4.015, -1.422, -4.015], [-8.029, 4.245, -4.015], [-8.029, -5.667, -2.007], [-6.022, 1.422, -2.007], [-8.029, 0.0, -2.007], [-10.037, -4.245, -2.007], [-4.015, -5.667, -2.007], [-6.022, -9.911, -2.007], [-4.015, 0.0, -2.007], [-6.022, -4.245, -2.007], [0.0, 0.0, -2.007], [-2.007, -4.245, -2.007], [-6.022, 2.833, 0.0], [-10.037, -2.833, 0.0], [-6.022, -8.5, 0.0], [-6.022, -2.833, 0.0], [-2.007, -2.833, 0.0], [-8.029, -7.089, 0.0], [-8.029, -1.422, 0.0], [-4.015, -7.089, 0.0], [-4.015, -1.422, 0.0], [-8.029, 4.245, 0.0], [-8.029, -5.667, 2.007], [-6.022, 1.422, 2.007], [-8.029, 0.0, 2.007], [-10.037, -4.245, 2.007], [-4.015, -5.667, 2.007], [-6.022, -9.911, 2.007], [-4.015, 0.0, 2.007], [-6.022, -4.245, 2.007], [0.0, 0.0, 2.007], [-2.007, -4.245, 2.007], [-6.022, 2.833, 4.015], [-10.037, -2.833, 4.015], [-6.022, -8.5, 4.015], [-6.022, -2.833, 4.015], [-2.007, -2.833, 4.015], [-8.029, -7.089, 4.015], [-8.029, -1.422, 4.015], [-4.015, -7.089, 4.015], [-4.015, -1.422, 4.015], [-8.029, 4.245, 4.015], [-8.029, -5.667, 6.022], [-6.022, 1.422, 6.022], [-8.029, 0.0, 6.022], [-10.037, -4.245, 6.022], [-4.015, -5.667, 6.022], [-6.022, -9.911, 6.022], [-4.015, 0.0, 6.022], [-6.022, -4.245, 6.022], [0.0, 0.0, 6.022], [-2.007, -4.245, 6.022], [-4.036, -7.089, 8.006], [-8.018, -7.105, 8.018], [-8.033, 4.224, 8.019], [-8.028, -1.418, 8.031], [-3.995, -1.394, 8.043], [-10.049, -2.819, 7.994], [-6.008, -2.798, 8.019], [-2.005, -2.826, 8.02], [-6.024, -8.526, 8.067], [-6.016, 2.806, 8.07], [-7.992, -5.604, 9.954], [-4.039, -5.586, 9.931], [-10.088, -4.353, 9.879], [-8.095, 5.594, 10.049], [-8.035, -0.004, 10.043], [-3.95, 0.001, 10.076], [-1.994, -4.276, 10.004], [-6.013, -4.159, 10.055], [-5.997, 1.374, 10.112], [-1.989, 1.457, 10.162], [-10.103, -2.907, 11.783], [-3.991, -7.048, 11.856], [-8.0, -6.97, 11.955], [-8.138, -1.494, 11.99], [-5.98, 2.957, 11.99], [-8.097, 4.163, 12.049], [-3.908, -1.483, 12.049], [-6.049, -2.761, 12.104], [-2.009, -3.021, 12.086], [-6.016, -8.376, 12.179], [-10.357, -4.171, 13.809], [-8.505, -5.755, 14.07], [-3.767, -6.241, 14.099], [-2.937, -0.716, 14.215], [-7.955, 5.329, 14.265], [-6.174, -3.723, 14.39], [-8.756, -1.363, 14.402], [-5.647, 2.806, 14.43], [-2.382, -3.919, 14.495], [-6.066, -0.564, 14.685], [-5.998, -8.805, 14.682], [-4.444, -4.432, 15.67], [-1.456, -2.105, 15.742], [-1.602, 0.511, 15.775], [-2.172, -5.921, 15.833], [-10.008, -3.039, 15.82], [-3.968, 2.273, 15.92], [-7.252, -2.375, 15.95], [-7.199, -5.074, 15.915], [-4.741, -7.112, 15.952], [-6.667, 4.163, 15.969], [-6.484, 1.449, 16.035], [-4.146, -0.321, 16.102], [-9.447, -5.209, 16.688], [-8.709, 1.479, 16.68], [-4.082, -9.159, 16.732], [-3.536, -2.429, 16.803], [-6.861, -7.159, 16.824], [-6.144, -0.557, 17.146], [-0.449, -0.963, 17.453], [-9.108, -1.842, 17.518], [-3.799, -5.774, 17.582], [-6.356, -3.835, 17.646], [-3.054, 0.896, 17.676], [-5.693, 2.806, 17.68], [-1.716, -2.826, 18.483], [-10.392, -3.769, 18.489], [-7.774, -5.642, 18.548], [-5.052, -7.611, 18.551], [-9.679, 0.206, 18.514], [-10.368, -6.431, 18.547], [-7.113, 1.017, 18.631], [-4.241, -3.708, 18.632], [-4.915, -10.29, 18.615], [-4.345, -0.979, 18.69], [-7.614, -8.372, 18.681], [-7.05, -1.821, 18.74], [-8.342, -3.637, 19.664], [-4.954, 1.101, 19.697], [-5.627, -5.551, 19.65], [-2.212, -0.806, 19.669], [-2.918, -7.404, 19.626], [-7.665, 3.059, 19.65], [-8.025, -0.285, 20.317], [-8.657, -6.903, 20.292], [-5.279, -2.266, 20.348], [-5.912, -8.835, 20.329], [-2.555, -4.081, 20.297], [-11.268, -4.996, 20.29], [-10.003, -3.168, 21.38], [-6.676, 1.556, 21.354], [-7.315, -5.083, 21.346], [-3.965, -0.365, 21.348], [-4.621, -6.97, 21.358], [-1.277, -2.243, 21.382], [-7.423, -2.344, 21.395], [-4.048, 2.388, 21.41], [-4.678, -4.291, 21.403], [-1.335, 0.461, 21.418], [-10.1, -0.467, 21.416], [-6.745, 4.282, 21.406], [-9.422, -5.226, 22.408], [-6.094, -0.511, 22.395], [-6.751, -7.126, 22.397], [-3.41, -2.415, 22.384], [-4.081, -9.003, 22.435], [-8.783, 1.375, 22.441], [-9.094, -1.92, 23.117], [-5.762, 2.801, 23.088], [-6.408, -3.83, 23.068], [-3.068, 0.906, 23.078], [-3.748, -5.701, 23.119], [-8.437, 4.685, 23.129], [-10.391, -3.795, 24.111], [-7.057, 0.938, 24.085], [-7.714, -5.686, 24.09], [-4.354, -0.958, 24.078], [-5.071, -7.509, 24.104], [-1.75, -2.805, 24.122], [-6.945, -1.799, 24.141], [-7.661, -8.376, 24.145], [-4.309, -3.637, 24.142], [-4.971, -10.265, 24.161], [-9.672, 0.125, 24.18], [-10.323, -6.487, 24.148], [-8.25, -3.648, 25.182], [-4.938, 1.074, 25.149], [-5.637, -5.424, 25.219], [-2.275, -0.767, 25.253], [-2.93, -7.426, 25.161], [-7.646, 3.011, 25.178], [-7.913, -0.382, 25.823], [-8.624, -6.892, 25.873], [-5.2, -2.163, 25.867], [-5.952, -8.801, 25.824], [-2.665, -4.046, 25.887], [-11.296, -5.066, 25.867]]}}, {"contact_face": "(001)", "contact_strains_percent": [6.7, -6.9], "area_angstrom2": 91.0, "formula": "Al28As56Ga30Ge48Ni50", "electron_barrier_eV": 1.0, "hole_barrier_eV": 0.74, "interface_energy_J_per_m2": 1.14, "rough_electron_barriers_at_the_semiconductors_upper_and_lower_faces_from_the_field_in_its_middle_eV": [1.09, 0.91], "k_mesh": [6, 2, 1], "largest_force_eV_per_angstrom": 0.097, "relaxation_settled": true, "thickest_mixed_layer_angstrom": 0.2, "contact_atoms": 98, "contact_atoms_over_3.6_angstrom_from_the_semiconductors": 60, "structure_from_the_learned_potential": {"lattice_angstrom": [[0.0, 5.667, 0.0], [-16.059, 0.0, 0.0], [7.201, 0.373, 42.616]], "species": ["Ge", "Ge", "Ge", "Ge", "Ge", "Ge", "Ge", "Ge", "Ge", "Ge", "Ni", "Ni", "Ni", "Ni", "Ni", "Ni", "Ni", "Ni", "Ni", "Ni", "Ge", "Ge", "Ga", "Ge", "Ge", "Al", "Al", "Al", "Al", "As", "As", "As", "As", "As", "As", "As", "As", "Ga", "Ga", "Ga", "Ga", "Al", "Al", "Al", "Al", "As", "As", "As", "As", "Ga", "As", "Ga", "As", "Ga", "As", "Ga", "As", "Al", "Al", "Al", "Al", "As", "As", "As", "As", "Ga", "As", "Ga", "As", "Ga", "As", "Ga", "As", "Al", "Al", "Al", "Al", "As", "As", "As", "As", "Ga", "As", "Ga", "As", "Ga", "As", "Ga", "As", "Al", "Al", "Al", "Al", "As", "As", "As", "As", "Ga", "As", "Ga", "As", "Ga", "As", "Ga", "As", "As", "As", "As", "As", "Al", "Al", "Al", "Al", "Ga", "Ga", "As", "Ga", "Ga", "As", "As", "As", "As", "As", "Al", "Al", "Al", "Al", "As", "As", "Ga", "Ga", "As", "As", "As", "As", "Ga", "Ga", "Ge", "Ge", "Ge", "Ge", "Ga", "Ni", "Ni", "Ni", "Ni", "Ni", "Ni", "Ni", "Ni", "Ni", "Ni", "Ge", "Ge", "Ge", "Ge", "Ge", "Ge", "Ge", "Ge", "Ge", "Ge", "Ni", "Ni", "Ni", "Ni", "Ni", "Ni", "Ni", "Ni", "Ni", "Ni", "Ge", "Ge", "Ge", "Ge", "Ge", "Ge", "Ge", "Ge", "Ge", "Ge", "Ni", "Ni", "Ni", "Ni", "Ni", "Ni", "Ni", "Ni", "Ni", "Ni", "Ge", "Ge", "Ge", "Ge", "Ge", "Ge", "Ge", "Ge", "Ge", "Ge", "Ni", "Ni", "Ni", "Ni", "Ni", "Ni", "Ni", "Ni", "Ni", "Ni"], "cartesian_positions_angstrom": [[-12.429, 5.466, -16.345], [-15.671, 5.473, -16.309], [-9.205, 5.491, -16.232], [-6.002, 5.45, -16.206], [-2.798, 5.491, -16.189], [-14.029, 3.152, -15.498], [-4.436, 3.213, -15.357], [-7.585, 3.211, -15.355], [-10.863, 3.409, -15.318], [-1.183, 3.427, -15.301], [-15.823, 1.607, -14.861], [-12.252, 1.537, -14.815], [-5.998, 1.517, -14.684], [-2.536, 1.613, -14.56], [-9.496, 1.606, -14.573], [-9.041, 4.454, -14.049], [-3.007, 4.429, -14.024], [-12.743, 4.419, -14.082], [-15.339, 4.374, -14.07], [-6.007, 4.358, -13.922], [-14.079, 0.655, -13.658], [-10.929, 5.784, -13.473], [-1.069, 5.832, -13.461], [-7.726, 0.701, -13.332], [-4.279, 0.686, -13.318], [-14.048, 2.911, -12.409], [-2.163, 2.639, -12.327], [-9.855, 2.634, -12.32], [-6.008, 2.434, -12.24], [-7.852, 4.201, -11.961], [-4.172, 4.195, -11.943], [-0.173, 4.098, -11.85], [-11.865, 4.095, -11.836], [-14.046, 1.497, -10.199], [-2.061, 1.42, -10.114], [-9.972, 1.418, -10.11], [-6.018, 1.405, -9.99], [0.004, 5.728, -9.998], [-12.042, 5.732, -9.982], [-8.004, 5.656, -9.937], [-4.03, 5.661, -9.929], [-14.053, 2.816, -8.076], [-1.996, 2.812, -8.061], [-10.041, 2.81, -8.061], [-6.021, 2.83, -8.009], [-16.055, 4.248, -8.033], [-12.045, 4.242, -8.029], [-8.034, 4.205, -7.988], [-4.006, 4.204, -7.986], [-12.044, 0.0, -6.022], [-14.051, 1.422, -6.022], [-8.029, 0.0, -6.022], [-10.037, 1.422, -6.022], [-4.015, 0.0, -6.022], [-6.022, 1.422, -6.022], [0.0, 0.0, -6.022], [-2.007, 1.422, -6.022], [-14.051, 2.833, -4.015], [-10.037, 2.833, -4.015], [-6.022, 2.833, -4.015], [-2.007, 2.833, -4.015], [-12.044, 4.245, -4.015], [-8.029, 4.245, -4.015], [-4.015, 4.245, -4.015], [0.0, 4.245, -4.015], [-12.044, 0.0, -2.007], [-14.051, 1.422, -2.007], [-8.029, 0.0, -2.007], [-10.037, 1.422, -2.007], [-4.015, 0.0, -2.007], [-6.022, 1.422, -2.007], [0.0, 0.0, -2.007], [-2.007, 1.422, -2.007], [-14.051, 2.833, 0.0], [-10.037, 2.833, 0.0], [-6.022, 2.833, 0.0], [-2.007, 2.833, 0.0], [-12.044, 4.245, 0.0], [-8.029, 4.245, 0.0], [-4.015, 4.245, 0.0], [0.0, 4.245, 0.0], [-12.044, 0.0, 2.007], [-14.051, 1.422, 2.007], [-8.029, 0.0, 2.007], [-10.037, 1.422, 2.007], [-4.015, 0.0, 2.007], [-6.022, 1.422, 2.007], [0.0, 0.0, 2.007], [-2.007, 1.422, 2.007], [-14.051, 2.833, 4.015], [-10.037, 2.833, 4.015], [-6.022, 2.833, 4.015], [-2.007, 2.833, 4.015], [-12.044, 4.245, 4.015], [-8.029, 4.245, 4.015], [-4.015, 4.245, 4.015], [0.0, 4.245, 4.015], [-12.044, 0.0, 6.022], [-14.051, 1.422, 6.022], [-8.029, 0.0, 6.022], [-10.037, 1.422, 6.022], [-4.015, 0.0, 6.022], [-6.022, 1.422, 6.022], [0.0, 0.0, 6.022], [-2.007, 1.422, 6.022], [-16.039, 4.216, 7.977], [-4.043, 4.217, 7.978], [-12.021, 4.262, 8.082], [-8.059, 4.263, 8.084], [-2.012, 2.841, 8.008], [-14.014, 2.832, 8.031], [-6.067, 2.831, 8.034], [-10.04, 2.812, 8.067], [-16.037, 5.668, 9.932], [-4.048, 5.668, 9.934], [-2.012, 1.369, 9.96], [-12.036, 5.665, 10.141], [-8.046, 5.664, 10.144], [-14.026, 1.426, 10.046], [-6.056, 1.427, 10.052], [-10.041, 1.455, 10.146], [-4.018, 4.16, 11.839], [-0.013, 4.16, 11.835], [-2.016, 2.765, 11.953], [-6.046, 2.83, 12.078], [-14.042, 2.831, 12.07], [-10.043, 2.96, 12.134], [-12.07, 4.325, 12.248], [-8.018, 4.328, 12.253], [-3.87, 5.541, 13.791], [-0.163, 5.54, 13.787], [-2.015, 1.417, 14.006], [-5.815, 1.367, 14.074], [-14.274, 1.364, 14.06], [-10.042, 1.61, 14.213], [-7.918, 5.718, 14.444], [-12.168, 5.719, 14.433], [-3.594, 3.928, 15.646], [-0.449, 3.924, 15.637], [-6.833, 3.362, 15.698], [-13.26, 3.356, 15.686], [-10.044, 3.855, 15.733], [-2.02, 2.227, 16.223], [-8.65, 1.923, 16.226], [-11.442, 1.925, 16.217], [-15.104, 2.092, 16.239], [-4.994, 2.091, 16.256], [-11.894, 4.859, 16.807], [-8.205, 4.859, 16.824], [-14.742, 4.749, 16.999], [-5.353, 4.749, 17.023], [-2.018, 4.719, 17.197], [-0.466, 0.783, 17.53], [-3.568, 0.783, 17.54], [-13.318, 0.946, 17.499], [-6.779, 0.946, 17.516], [-10.051, 0.665, 17.585], [-11.656, 3.033, 18.4], [-8.447, 3.029, 18.414], [-14.892, 3.01, 18.502], [-5.204, 3.012, 18.525], [-2.012, 2.955, 18.596], [-3.654, 4.763, 19.199], [-6.871, 4.77, 19.133], [-10.054, 4.693, 19.154], [-13.239, 4.772, 19.116], [-0.367, 4.765, 19.193], [-3.637, 1.868, 19.898], [-6.866, 1.911, 19.825], [-10.062, 1.912, 19.816], [-13.233, 1.91, 19.807], [-0.381, 1.871, 19.895], [-2.008, 0.157, 20.53], [-5.271, 0.17, 20.521], [-8.462, 0.181, 20.506], [-11.653, 0.182, 20.499], [-14.818, 0.175, 20.526], [-3.623, 3.657, 21.424], [-6.862, 3.664, 21.39], [-10.07, 3.655, 21.394], [-13.248, 3.67, 21.361], [-0.384, 3.658, 21.421], [-1.997, 1.924, 22.074], [-5.235, 1.929, 22.059], [-8.484, 1.933, 22.048], [-11.673, 1.934, 22.05], [-14.83, 1.932, 22.07], [-1.998, 4.759, 22.785], [-5.246, 4.758, 22.772], [-8.478, 4.764, 22.765], [-11.667, 4.775, 22.761], [-14.824, 4.752, 22.786], [-3.615, 0.824, 23.435], [-6.86, 0.824, 23.384], [-10.077, 0.84, 23.448], [-13.25, 0.823, 23.454], [-0.384, 0.813, 23.435], [-1.987, 3.002, 24.313], [-5.205, 2.998, 24.309], [-8.494, 3.0, 24.314], [-11.684, 3.021, 24.299], [-14.848, 2.994, 24.339], [-3.585, 4.725, 24.99], [-6.862, 4.73, 24.93], [-10.099, 4.739, 24.988], [-13.253, 4.738, 25.018], [-0.393, 4.73, 25.005], [-3.564, 1.936, 25.682], [-6.843, 1.847, 25.61], [-10.138, 1.955, 25.688], [-13.225, 1.878, 25.711], [-0.416, 1.882, 25.702]]}, "structure_relaxed_in_r2scan": {"lattice_angstrom": [[0.0, 5.667, 0.0], [-16.059, 0.0, 0.0], [7.205, 0.371, 42.589]], "species": ["Ge", "Ge", "Ge", "Ge", "Ge", "Ge", "Ge", "Ge", "Ge", "Ge", "Ni", "Ni", "Ni", "Ni", "Ni", "Ni", "Ni", "Ni", "Ni", "Ni", "Ge", "Ge", "Ga", "Ge", "Ge", "Al", "Al", "Al", "Al", "As", "As", "As", "As", "As", "As", "As", "As", "Ga", "Ga", "Ga", "Ga", "Al", "Al", "Al", "Al", "As", "As", "As", "As", "Ga", "As", "Ga", "As", "Ga", "As", "Ga", "As", "Al", "Al", "Al", "Al", "As", "As", "As", "As", "Ga", "As", "Ga", "As", "Ga", "As", "Ga", "As", "Al", "Al", "Al", "Al", "As", "As", "As", "As", "Ga", "As", "Ga", "As", "Ga", "As", "Ga", "As", "Al", "Al", "Al", "Al", "As", "As", "As", "As", "Ga", "As", "Ga", "As", "Ga", "As", "Ga", "As", "As", "As", "As", "As", "Al", "Al", "Al", "Al", "Ga", "Ga", "As", "Ga", "Ga", "As", "As", "As", "As", "As", "Al", "Al", "Al", "Al", "As", "As", "Ga", "Ga", "As", "As", "As", "As", "Ga", "Ga", "Ge", "Ge", "Ge", "Ge", "Ga", "Ni", "Ni", "Ni", "Ni", "Ni", "Ni", "Ni", "Ni", "Ni", "Ni", "Ge", "Ge", "Ge", "Ge", "Ge", "Ge", "Ge", "Ge", "Ge", "Ge", "Ni", "Ni", "Ni", "Ni", "Ni", "Ni", "Ni", "Ni", "Ni", "Ni", "Ge", "Ge", "Ge", "Ge", "Ge", "Ge", "Ge", "Ge", "Ge", "Ge", "Ni", "Ni", "Ni", "Ni", "Ni", "Ni", "Ni", "Ni", "Ni", "Ni", "Ge", "Ge", "Ge", "Ge", "Ge", "Ge", "Ge", "Ge", "Ge", "Ge", "Ni", "Ni", "Ni", "Ni", "Ni", "Ni", "Ni", "Ni", "Ni", "Ni"], "cartesian_positions_angstrom": [[-12.423, 5.475, -16.347], [-15.684, 5.494, -16.312], [-9.219, 5.492, -16.209], [-6.006, 5.457, -16.182], [-2.787, 5.501, -16.174], [-14.03, 3.151, -15.458], [-4.435, 3.215, -15.345], [-7.596, 3.207, -15.341], [-10.871, 3.427, -15.329], [-1.184, 3.44, -15.327], [-15.837, 1.617, -14.881], [-12.239, 1.551, -14.86], [-5.996, 1.526, -14.678], [-2.535, 1.629, -14.553], [-9.49, 1.619, -14.596], [-9.069, 4.446, -14.02], [-3.005, 4.436, -13.994], [-12.733, 4.462, -14.089], [-15.364, 4.428, -14.09], [-6.006, 4.338, -13.835], [-14.07, 0.706, -13.691], [-10.959, 5.853, -13.437], [-1.042, 5.881, -13.448], [-7.742, 0.71, -13.31], [-4.272, 0.717, -13.271], [-14.07, 2.948, -12.451], [-2.182, 2.608, -12.314], [-9.873, 2.582, -12.324], [-6.025, 2.408, -12.23], [-7.856, 4.19, -11.976], [-4.197, 4.183, -11.957], [-0.208, 4.086, -11.854], [-11.86, 4.068, -11.847], [-14.051, 1.491, -10.212], [-2.064, 1.417, -10.097], [-9.982, 1.419, -10.092], [-6.029, 1.411, -9.977], [0.003, 5.712, -10.008], [-12.047, 5.714, -10.001], [-8.007, 5.655, -9.948], [-4.046, 5.666, -9.939], [-14.054, 2.813, -8.086], [-2.004, 2.822, -8.057], [-10.04, 2.821, -8.054], [-6.025, 2.842, -8.001], [-16.057, 4.251, -8.028], [-12.05, 4.248, -8.025], [-8.036, 4.216, -7.988], [-4.011, 4.215, -7.988], [-12.044, 0.0, -6.022], [-14.051, 1.422, -6.022], [-8.029, 0.0, -6.022], [-10.037, 1.422, -6.022], [-4.015, 0.0, -6.022], [-6.022, 1.422, -6.022], [0.0, 0.0, -6.022], [-2.007, 1.422, -6.022], [-14.051, 2.833, -4.015], [-10.037, 2.833, -4.015], [-6.022, 2.833, -4.015], [-2.007, 2.833, -4.015], [-12.044, 4.245, -4.015], [-8.029, 4.245, -4.015], [-4.015, 4.245, -4.015], [0.0, 4.245, -4.015], [-12.044, 0.0, -2.007], [-14.051, 1.422, -2.007], [-8.029, 0.0, -2.007], [-10.037, 1.422, -2.007], [-4.015, 0.0, -2.007], [-6.022, 1.422, -2.007], [0.0, 0.0, -2.007], [-2.007, 1.422, -2.007], [-14.051, 2.833, 0.0], [-10.037, 2.833, 0.0], [-6.022, 2.833, 0.0], [-2.007, 2.833, 0.0], [-12.044, 4.245, 0.0], [-8.029, 4.245, 0.0], [-4.015, 4.245, 0.0], [0.0, 4.245, 0.0], [-12.044, 0.0, 2.007], [-14.051, 1.422, 2.007], [-8.029, 0.0, 2.007], [-10.037, 1.422, 2.007], [-4.015, 0.0, 2.007], [-6.022, 1.422, 2.007], [0.0, 0.0, 2.007], [-2.007, 1.422, 2.007], [-14.051, 2.833, 4.015], [-10.037, 2.833, 4.015], [-6.022, 2.833, 4.015], [-2.007, 2.833, 4.015], [-12.044, 4.245, 4.015], [-8.029, 4.245, 4.015], [-4.015, 4.245, 4.015], [0.0, 4.245, 4.015], [-12.044, 0.0, 6.022], [-14.051, 1.422, 6.022], [-8.029, 0.0, 6.022], [-10.037, 1.422, 6.022], [-4.015, 0.0, 6.022], [-6.022, 1.422, 6.022], [0.0, 0.0, 6.022], [-2.007, 1.422, 6.022], [-16.039, 4.221, 7.978], [-4.04, 4.222, 7.979], [-12.024, 4.269, 8.074], [-8.053, 4.269, 8.076], [-2.011, 2.839, 8.014], [-14.015, 2.834, 8.034], [-6.063, 2.833, 8.036], [-10.038, 2.82, 8.069], [-16.031, 5.667, 9.938], [-4.052, 5.666, 9.941], [-2.012, 1.356, 9.96], [-12.034, 5.674, 10.129], [-8.046, 5.674, 10.133], [-14.028, 1.428, 10.048], [-6.053, 1.43, 10.053], [-10.04, 1.464, 10.145], [-4.017, 4.154, 11.845], [-0.01, 4.153, 11.84], [-2.014, 2.758, 11.944], [-6.046, 2.81, 12.098], [-14.038, 2.811, 12.09], [-10.041, 2.967, 12.134], [-12.071, 4.334, 12.225], [-8.012, 4.335, 12.232], [-3.874, 5.529, 13.812], [-0.161, 5.53, 13.805], [-2.018, 1.407, 13.983], [-5.831, 1.333, 14.084], [-14.258, 1.329, 14.069], [-10.042, 1.63, 14.216], [-7.947, 5.695, 14.438], [-12.144, 5.692, 14.428], [-3.606, 3.912, 15.678], [-0.433, 3.902, 15.66], [-6.823, 3.413, 15.67], [-13.267, 3.415, 15.66], [-10.043, 3.862, 15.691], [-2.021, 2.206, 16.2], [-8.64, 1.925, 16.226], [-11.452, 1.925, 16.212], [-15.057, 2.094, 16.247], [-5.031, 2.095, 16.269], [-11.894, 4.877, 16.797], [-8.197, 4.878, 16.807], [-14.744, 4.747, 17.038], [-5.359, 4.746, 17.061], [-2.006, 4.73, 17.185], [-0.448, 0.784, 17.531], [-3.58, 0.774, 17.538], [-13.315, 0.947, 17.52], [-6.78, 0.951, 17.534], [-10.05, 0.662, 17.59], [-11.65, 3.049, 18.386], [-8.452, 3.048, 18.402], [-14.867, 3.009, 18.508], [-5.222, 3.012, 18.532], [-2.014, 2.961, 18.572], [-3.65, 4.746, 19.206], [-6.885, 4.762, 19.142], [-10.058, 4.69, 19.174], [-13.226, 4.764, 19.123], [-0.36, 4.748, 19.196], [-3.635, 1.868, 19.866], [-6.881, 1.908, 19.832], [-10.058, 1.935, 19.814], [-13.212, 1.908, 19.81], [-0.387, 1.87, 19.856], [-2.003, 0.149, 20.514], [-5.266, 0.169, 20.512], [-8.477, 0.184, 20.512], [-11.644, 0.185, 20.504], [-14.817, 0.18, 20.511], [-3.621, 3.654, 21.416], [-6.866, 3.673, 21.387], [-10.068, 3.66, 21.411], [-13.246, 3.679, 21.361], [-0.377, 3.66, 21.401], [-1.985, 1.924, 22.034], [-5.238, 1.935, 22.041], [-8.468, 1.945, 22.05], [-11.683, 1.945, 22.043], [-14.836, 1.937, 22.04], [-1.986, 4.771, 22.779], [-5.247, 4.766, 22.766], [-8.475, 4.778, 22.771], [-11.67, 4.789, 22.77], [-14.827, 4.759, 22.793], [-3.606, 0.831, 23.411], [-6.852, 0.826, 23.381], [-10.081, 0.853, 23.435], [-13.26, 0.828, 23.444], [-0.382, 0.815, 23.426], [-1.98, 3.005, 24.285], [-5.205, 3.001, 24.299], [-8.49, 3.003, 24.308], [-11.687, 3.023, 24.282], [-14.847, 2.991, 24.324], [-3.58, 4.728, 24.96], [-6.862, 4.726, 24.932], [-10.094, 4.741, 24.964], [-13.256, 4.738, 25.033], [-0.394, 4.726, 25.022], [-3.545, 1.935, 25.645], [-6.842, 1.852, 25.597], [-10.149, 1.951, 25.662], [-13.222, 1.875, 25.695], [-0.416, 1.882, 25.67]]}}, {"contact_face": "(010)", "contact_strains_percent": [0.8, -2.4], "area_angstrom2": 91.0, "formula": "Al28As60Ga32Ge46Ni48", "electron_barrier_eV": 0.91, "hole_barrier_eV": 0.83, "interface_energy_J_per_m2": 1.31, "k_mesh": [6, 2, 1], "largest_force_eV_per_angstrom": 0.053, "relaxation_settled": true, "thickest_mixed_layer_angstrom": 0.0, "contact_atoms": 94, "contact_atoms_over_3.6_angstrom_from_the_semiconductors": 68, "structure_from_the_learned_potential": {"lattice_angstrom": [[0.0, 5.667, 0.0], [-16.059, 0.0, 0.0], [1.078, 2.824, 44.215]], "species": ["Ni", "Ni", "Ni", "Ge", "Ni", "Ge", "Ge", "Ge", "Ni", "Ge", "Ge", "Ni", "Ni", "Ni", "Ni", "Ni", "Ge", "Ni", "Ge", "Ge", "Ge", "Ge", "Ni", "As", "As", "Ga", "As", "Ga", "Ga", "As", "Ga", "Al", "Al", "As", "As", "Al", "Al", "As", "As", "As", "As", "As", "Ga", "As", "Ga", "Ga", "Ga", "Al", "Al", "Al", "Al", "As", "As", "As", "As", "Ga", "As", "Ga", "As", "Ga", "As", "Ga", "As", "Al", "Al", "Al", "Al", "As", "As", "As", "As", "Ga", "As", "Ga", "As", "Ga", "As", "Ga", "As", "Al", "Al", "Al", "Al", "As", "As", "As", "As", "Ga", "As", "Ga", "As", "Ga", "As", "Ga", "As", "Al", "Al", "Al", "Al", "As", "As", "As", "As", "Ga", "As", "Ga", "As", "Ga", "As", "Ga", "As", "As", "As", "As", "As", "Al", "Al", "Al", "Al", "Ga", "Ga", "Ga", "As", "Ga", "As", "As", "As", "As", "As", "Al", "Al", "As", "As", "Al", "Al", "Ga", "As", "Ga", "Ga", "As", "Ga", "As", "As", "Ni", "Ge", "Ge", "Ge", "Ge", "Ni", "Ge", "Ni", "Ni", "Ni", "Ni", "Ni", "Ge", "Ni", "Ge", "Ge", "Ge", "Ge", "Ni", "Ge", "Ni", "Ni", "Ni", "Ni", "Ni", "Ni", "Ge", "Ge", "Ge", "Ge", "Ge", "Ge", "Ni", "Ni", "Ni", "Ni", "Ni", "Ni", "Ni", "Ni", "Ni", "Ge", "Ge", "Ge", "Ge", "Ge", "Ge", "Ni", "Ni", "Ni", "Ge", "Ge", "Ge", "Ge", "Ge", "Ge", "Ni", "Ni", "Ni", "Ni", "Ni", "Ni", "Ni", "Ni", "Ni", "Ge", "Ge", "Ge", "Ge", "Ge", "Ge"], "cartesian_positions_angstrom": [[-0.599, 5.226, -17.936], [-3.263, 4.522, -17.85], [-11.31, 5.264, -17.87], [-9.593, 1.125, -17.81], [-8.649, 4.545, -17.787], [-6.943, 3.001, -17.752], [-15.083, 1.191, -17.766], [-12.24, 3.025, -17.741], [-5.874, 5.2, -17.728], [-4.127, 1.082, -17.704], [-1.486, 3.002, -17.736], [-13.996, 4.647, -17.692], [-13.964, 2.514, -16.252], [-3.038, 2.428, -16.174], [-5.762, 1.856, -16.17], [-8.562, 2.356, -16.148], [-7.471, 5.816, -16.141], [-11.16, 1.735, -16.115], [-10.253, 3.964, -16.063], [-15.693, 4.12, -16.06], [-12.983, 5.924, -15.997], [-4.676, 4.025, -15.961], [-0.437, 1.889, -15.863], [-14.499, 1.528, -14.268], [-2.211, 1.383, -14.257], [-11.29, 5.329, -14.282], [-9.758, 1.608, -14.112], [-0.23, 5.528, -14.14], [-4.173, 5.504, -14.003], [-5.931, 1.51, -13.883], [-7.874, 5.707, -13.75], [-14.08, 2.878, -12.198], [-2.036, 2.739, -12.128], [-12.03, 4.276, -12.166], [-0.067, 4.228, -12.083], [-10.052, 2.848, -12.015], [-5.968, 2.876, -11.905], [-3.962, 4.221, -11.946], [-8.022, 4.202, -11.896], [-14.056, 1.449, -10.152], [-1.988, 1.421, -10.056], [-10.05, 1.406, -10.038], [-12.064, 5.666, -10.097], [-6.0, 1.391, -9.975], [-0.003, 5.66, -10.064], [-3.975, 5.659, -9.978], [-8.026, 5.679, -9.955], [-14.052, 2.809, -8.068], [-1.985, 2.831, -8.035], [-10.063, 2.832, -8.03], [-6.015, 2.838, -8.005], [-12.064, 4.251, -8.066], [-16.04, 4.246, -8.046], [-3.999, 4.226, -8.0], [-8.041, 4.222, -7.996], [-12.044, 0.0, -6.022], [-14.051, 1.422, -6.022], [-8.029, 0.0, -6.022], [-10.037, 1.422, -6.022], [-4.015, 0.0, -6.022], [-6.022, 1.422, -6.022], [0.0, 0.0, -6.022], [-2.007, 1.422, -6.022], [-14.051, 2.833, -4.015], [-10.037, 2.833, -4.015], [-6.022, 2.833, -4.015], [-2.007, 2.833, -4.015], [-12.044, 4.245, -4.015], [-8.029, 4.245, -4.015], [-4.015, 4.245, -4.015], [0.0, 4.245, -4.015], [-12.044, 0.0, -2.007], [-14.051, 1.422, -2.007], [-8.029, 0.0, -2.007], [-10.037, 1.422, -2.007], [-4.015, 0.0, -2.007], [-6.022, 1.422, -2.007], [0.0, 0.0, -2.007], [-2.007, 1.422, -2.007], [-14.051, 2.833, 0.0], [-10.037, 2.833, 0.0], [-6.022, 2.833, 0.0], [-2.007, 2.833, 0.0], [-12.044, 4.245, 0.0], [-8.029, 4.245, 0.0], [-4.015, 4.245, 0.0], [0.0, 4.245, 0.0], [-12.044, 0.0, 2.007], [-14.051, 1.422, 2.007], [-8.029, 0.0, 2.007], [-10.037, 1.422, 2.007], [-4.015, 0.0, 2.007], [-6.022, 1.422, 2.007], [0.0, 0.0, 2.007], [-2.007, 1.422, 2.007], [-14.051, 2.833, 4.015], [-10.037, 2.833, 4.015], [-6.022, 2.833, 4.015], [-2.007, 2.833, 4.015], [-12.044, 4.245, 4.015], [-8.029, 4.245, 4.015], [-4.015, 4.245, 4.015], [0.0, 4.245, 4.015], [-12.044, 0.0, 6.022], [-14.051, 1.422, 6.022], [-8.029, 0.0, 6.022], [-10.037, 1.422, 6.022], [-4.015, 0.0, 6.022], [-6.022, 1.422, 6.022], [0.0, 0.0, 6.022], [-2.007, 1.422, 6.022], [-16.049, 4.222, 7.996], [-4.032, 4.228, 8.002], [-8.05, 4.247, 8.048], [-12.027, 4.251, 8.067], [-2.017, 2.837, 8.004], [-14.028, 2.832, 8.029], [-6.047, 2.832, 8.034], [-10.039, 2.81, 8.067], [-16.062, 5.678, 9.955], [-4.055, 5.66, 9.981], [-8.027, 5.66, 10.066], [-2.029, 1.391, 9.974], [-12.023, 5.666, 10.098], [-14.037, 1.404, 10.035], [-6.04, 1.422, 10.055], [-10.032, 1.449, 10.152], [-16.067, 4.201, 11.897], [-4.069, 4.22, 11.948], [-2.063, 2.877, 11.904], [-14.038, 2.846, 12.011], [-7.964, 4.225, 12.083], [-12.06, 4.273, 12.165], [-5.994, 2.738, 12.126], [-10.01, 2.875, 12.198], [-0.151, 5.71, 13.746], [-2.098, 1.509, 13.882], [-3.857, 5.505, 14.002], [-7.797, 5.523, 14.139], [-14.328, 1.609, 14.11], [-12.806, 5.32, 14.282], [-5.819, 1.381, 14.252], [-9.592, 1.52, 14.266], [-7.598, 1.882, 15.855], [-3.362, 4.02, 15.957], [-11.109, 5.915, 15.997], [-8.398, 4.114, 16.056], [-13.843, 3.958, 16.062], [-12.932, 1.73, 16.111], [-0.565, 5.805, 16.137], [-15.534, 2.348, 16.144], [-2.274, 1.85, 16.168], [-4.995, 2.419, 16.172], [-10.129, 2.506, 16.252], [-10.095, 4.638, 17.688], [-6.549, 2.995, 17.732], [-2.163, 5.193, 17.725], [-3.908, 1.078, 17.705], [-11.856, 3.02, 17.738], [-1.094, 2.995, 17.75], [-9.011, 1.182, 17.764], [-15.446, 4.536, 17.784], [-14.506, 1.118, 17.806], [-12.786, 5.26, 17.871], [-4.773, 4.517, 17.848], [-7.436, 5.217, 17.936], [-7.513, 1.749, 19.554], [-12.864, 1.742, 19.522], [-2.208, 1.726, 19.43], [-11.144, 5.819, 19.5], [-0.513, 5.791, 19.485], [-5.818, 5.804, 19.529], [-8.548, 3.994, 19.551], [-13.864, 3.974, 19.529], [-3.174, 3.975, 19.509], [-10.203, 2.403, 19.437], [-15.565, 2.393, 19.521], [-4.874, 2.374, 19.504], [-10.134, 4.586, 21.276], [-15.503, 4.56, 21.238], [-4.769, 4.562, 21.256], [-12.797, 5.248, 21.215], [-2.117, 5.224, 21.234], [-7.464, 5.244, 21.253], [-11.797, 2.987, 21.223], [-1.142, 2.96, 21.213], [-6.456, 2.983, 21.261], [-9.166, 1.183, 21.245], [-14.512, 1.144, 21.232], [-3.792, 1.163, 21.22], [-7.514, 1.726, 22.976], [-12.882, 1.751, 22.933], [-2.189, 1.729, 22.957], [-11.22, 5.818, 22.987], [-0.502, 5.815, 22.954], [-5.817, 5.792, 23.0], [-8.509, 3.977, 22.98], [-13.854, 4.014, 22.967], [-3.168, 3.995, 22.994], [-10.222, 2.413, 22.997], [-15.554, 2.409, 22.961], [-4.842, 2.389, 22.981], [-10.154, 4.572, 24.688], [-15.504, 4.58, 24.658], [-4.749, 4.557, 24.783], [-12.814, 5.234, 24.773], [-2.086, 5.207, 24.711], [-7.455, 5.226, 24.691], [-11.874, 2.983, 24.712], [-1.141, 2.97, 24.686], [-6.446, 2.957, 24.728], [-9.158, 1.138, 24.683], [-14.47, 1.159, 24.661], [-3.786, 1.138, 24.704]]}, "structure_relaxed_in_r2scan": {"lattice_angstrom": [[0.0, 5.667, 0.0], [-16.059, 0.0, 0.0], [1.094, 2.811, 44.205]], "species": ["Ni", "Ni", "Ni", "Ge", "Ni", "Ge", "Ge", "Ge", "Ni", "Ge", "Ge", "Ni", "Ni", "Ni", "Ni", "Ni", "Ge", "Ni", "Ge", "Ge", "Ge", "Ge", "Ni", "As", "As", "Ga", "As", "Ga", "Ga", "As", "Ga", "Al", "Al", "As", "As", "Al", "Al", "As", "As", "As", "As", "As", "Ga", "As", "Ga", "Ga", "Ga", "Al", "Al", "Al", "Al", "As", "As", "As", "As", "Ga", "As", "Ga", "As", "Ga", "As", "Ga", "As", "Al", "Al", "Al", "Al", "As", "As", "As", "As", "Ga", "As", "Ga", "As", "Ga", "As", "Ga", "As", "Al", "Al", "Al", "Al", "As", "As", "As", "As", "Ga", "As", "Ga", "As", "Ga", "As", "Ga", "As", "Al", "Al", "Al", "Al", "As", "As", "As", "As", "Ga", "As", "Ga", "As", "Ga", "As", "Ga", "As", "As", "As", "As", "As", "Al", "Al", "Al", "Al", "Ga", "Ga", "Ga", "As", "Ga", "As", "As", "As", "As", "As", "Al", "Al", "As", "As", "Al", "Al", "Ga", "As", "Ga", "Ga", "As", "Ga", "As", "As", "Ni", "Ge", "Ge", "Ge", "Ge", "Ni", "Ge", "Ni", "Ni", "Ni", "Ni", "Ni", "Ge", "Ni", "Ge", "Ge", "Ge", "Ge", "Ni", "Ge", "Ni", "Ni", "Ni", "Ni", "Ni", "Ni", "Ge", "Ge", "Ge", "Ge", "Ge", "Ge", "Ni", "Ni", "Ni", "Ni", "Ni", "Ni", "Ni", "Ni", "Ni", "Ge", "Ge", "Ge", "Ge", "Ge", "Ge", "Ni", "Ni", "Ni", "Ge", "Ge", "Ge", "Ge", "Ge", "Ge", "Ni", "Ni", "Ni", "Ni", "Ni", "Ni", "Ni", "Ni", "Ni", "Ge", "Ge", "Ge", "Ge", "Ge", "Ge"], "cartesian_positions_angstrom": [[-0.6, 5.251, -17.919], [-3.252, 4.557, -17.823], [-11.323, 5.28, -17.842], [-9.594, 1.128, -17.794], [-8.676, 4.55, -17.782], [-6.946, 3.025, -17.743], [-15.077, 1.22, -17.769], [-12.248, 3.046, -17.724], [-5.866, 5.22, -17.741], [-4.134, 1.119, -17.696], [-1.485, 3.041, -17.737], [-14.005, 4.639, -17.686], [-13.971, 2.524, -16.206], [-3.02, 2.44, -16.155], [-5.776, 1.856, -16.162], [-8.572, 2.344, -16.125], [-7.463, 5.802, -16.15], [-11.199, 1.738, -16.085], [-10.254, 3.946, -16.06], [-15.686, 4.133, -16.061], [-13.004, 5.926, -16.023], [-4.719, 4.015, -15.992], [-0.445, 1.915, -15.85], [-14.481, 1.494, -14.242], [-2.218, 1.372, -14.228], [-11.263, 5.302, -14.281], [-9.784, 1.607, -14.111], [-0.239, 5.528, -14.126], [-4.166, 5.495, -14.02], [-5.933, 1.506, -13.871], [-7.87, 5.689, -13.771], [-14.065, 2.873, -12.19], [-2.048, 2.736, -12.126], [-12.035, 4.291, -12.142], [-0.066, 4.21, -12.079], [-10.056, 2.853, -12.018], [-5.958, 2.875, -11.905], [-3.961, 4.235, -11.933], [-8.023, 4.192, -11.895], [-14.057, 1.446, -10.143], [-1.984, 1.42, -10.049], [-10.046, 1.404, -10.04], [-12.06, 5.673, -10.081], [-6.003, 1.39, -9.972], [-0.001, 5.658, -10.068], [-3.973, 5.671, -9.974], [-8.026, 5.674, -9.967], [-14.051, 2.814, -8.068], [-1.984, 2.835, -8.038], [-10.058, 2.833, -8.036], [-6.015, 2.838, -8.009], [-12.061, 4.254, -8.056], [-16.039, 4.253, -8.044], [-3.998, 4.233, -7.998], [-8.038, 4.229, -7.995], [-12.044, 0.0, -6.022], [-14.051, 1.422, -6.022], [-8.029, 0.0, -6.022], [-10.037, 1.422, -6.022], [-4.015, 0.0, -6.022], [-6.022, 1.422, -6.022], [0.0, 0.0, -6.022], [-2.007, 1.422, -6.022], [-14.051, 2.833, -4.015], [-10.037, 2.833, -4.015], [-6.022, 2.833, -4.015], [-2.007, 2.833, -4.015], [-12.044, 4.245, -4.015], [-8.029, 4.245, -4.015], [-4.015, 4.245, -4.015], [0.0, 4.245, -4.015], [-12.044, 0.0, -2.007], [-14.051, 1.422, -2.007], [-8.029, 0.0, -2.007], [-10.037, 1.422, -2.007], [-4.015, 0.0, -2.007], [-6.022, 1.422, -2.007], [0.0, 0.0, -2.007], [-2.007, 1.422, -2.007], [-14.051, 2.833, 0.0], [-10.037, 2.833, 0.0], [-6.022, 2.833, 0.0], [-2.007, 2.833, 0.0], [-12.044, 4.245, 0.0], [-8.029, 4.245, 0.0], [-4.015, 4.245, 0.0], [0.0, 4.245, 0.0], [-12.044, 0.0, 2.007], [-14.051, 1.422, 2.007], [-8.029, 0.0, 2.007], [-10.037, 1.422, 2.007], [-4.015, 0.0, 2.007], [-6.022, 1.422, 2.007], [0.0, 0.0, 2.007], [-2.007, 1.422, 2.007], [-14.051, 2.833, 4.015], [-10.037, 2.833, 4.015], [-6.022, 2.833, 4.015], [-2.007, 2.833, 4.015], [-12.044, 4.245, 4.015], [-8.029, 4.245, 4.015], [-4.015, 4.245, 4.015], [0.0, 4.245, 4.015], [-12.044, 0.0, 6.022], [-14.051, 1.422, 6.022], [-8.029, 0.0, 6.022], [-10.037, 1.422, 6.022], [-4.015, 0.0, 6.022], [-6.022, 1.422, 6.022], [0.0, 0.0, 6.022], [-2.007, 1.422, 6.022], [-16.051, 4.228, 7.996], [-4.033, 4.232, 7.998], [-8.05, 4.252, 8.044], [-12.029, 4.253, 8.057], [-2.016, 2.837, 8.01], [-14.032, 2.832, 8.037], [-6.047, 2.834, 8.038], [-10.039, 2.813, 8.069], [-16.065, 5.671, 9.969], [-4.06, 5.668, 9.976], [-8.031, 5.655, 10.07], [-2.029, 1.386, 9.972], [-12.03, 5.669, 10.084], [-14.044, 1.401, 10.04], [-6.048, 1.417, 10.049], [-10.034, 1.444, 10.143], [-16.07, 4.186, 11.896], [-4.073, 4.23, 11.934], [-2.076, 2.87, 11.907], [-14.037, 2.847, 12.02], [-7.968, 4.203, 12.08], [-12.059, 4.286, 12.146], [-5.986, 2.73, 12.129], [-10.027, 2.866, 12.194], [-0.168, 5.68, 13.775], [-2.103, 1.5, 13.872], [-3.869, 5.488, 14.024], [-7.798, 5.518, 14.13], [-14.314, 1.599, 14.113], [-12.84, 5.291, 14.284], [-5.82, 1.363, 14.23], [-9.618, 1.481, 14.244], [-7.597, 1.901, 15.851], [-3.326, 4.002, 15.994], [-11.096, 5.913, 16.028], [-8.415, 4.119, 16.063], [-13.847, 3.932, 16.063], [-12.901, 1.722, 16.086], [-0.58, 5.787, 16.152], [-15.53, 2.33, 16.127], [-2.269, 1.841, 16.164], [-5.023, 2.427, 16.159], [-10.129, 2.509, 16.208], [-10.096, 4.622, 17.69], [-6.559, 3.023, 17.742], [-2.177, 5.203, 17.743], [-3.91, 1.102, 17.699], [-11.854, 3.029, 17.727], [-1.098, 3.007, 17.747], [-9.025, 1.204, 17.772], [-15.427, 4.533, 17.785], [-14.51, 1.112, 17.795], [-12.78, 5.263, 17.844], [-4.792, 4.54, 17.826], [-7.444, 5.232, 17.924], [-7.506, 1.754, 19.547], [-12.863, 1.745, 19.498], [-2.203, 1.728, 19.434], [-11.146, 5.818, 19.491], [-0.502, 5.798, 19.479], [-5.81, 5.814, 19.526], [-8.528, 3.999, 19.554], [-13.843, 3.978, 19.525], [-3.187, 3.977, 19.493], [-10.202, 2.414, 19.46], [-15.553, 2.396, 19.53], [-4.871, 2.377, 19.501], [-10.14, 4.584, 21.266], [-15.5, 4.566, 21.24], [-4.766, 4.573, 21.263], [-12.79, 5.246, 21.225], [-2.114, 5.22, 21.226], [-7.457, 5.251, 21.27], [-11.811, 2.986, 21.22], [-1.144, 2.97, 21.203], [-6.449, 2.989, 21.259], [-9.166, 1.173, 21.242], [-14.499, 1.142, 21.227], [-3.795, 1.155, 21.215], [-7.512, 1.732, 22.968], [-12.872, 1.75, 22.943], [-2.186, 1.739, 22.946], [-11.201, 5.819, 22.989], [-0.504, 5.822, 22.951], [-5.809, 5.803, 23.006], [-8.512, 3.974, 22.981], [-13.846, 4.005, 22.966], [-3.157, 3.987, 22.993], [-10.222, 2.412, 22.983], [-15.555, 2.417, 22.94], [-4.838, 2.386, 22.983], [-10.148, 4.575, 24.709], [-15.505, 4.584, 24.662], [-4.748, 4.558, 24.774], [-12.808, 5.244, 24.749], [-2.081, 5.206, 24.708], [-7.458, 5.226, 24.679], [-11.865, 2.982, 24.718], [-1.142, 2.977, 24.684], [-6.45, 2.961, 24.73], [-9.168, 1.141, 24.681], [-14.484, 1.162, 24.654], [-3.764, 1.14, 24.714]]}}], "notes_on_the_results": {"notes": ["the search could add or remove atoms at the chemical potentials given, as if from a reservoir, and the interface energy includes what that gained; had the two crystals been their only source, with pure elements left over or the alloy's proportions shifted, the same cells would give 1.36 J/m², or less if those elements reacted in turn"]}, "run_times": ["structure search with the learned potential PET-MAD, 8 runs (145 to 285 atoms): 635 to 1,546 s each on 16 vCPUs (AMD EPYC).", "r²SCAN relaxation in our DFT code, 4 runs (212 to 285 atoms): 403 to 689 s each on 60 vCPUs (AMD EPYC).", "r²SCAN single point in our DFT code (263 atoms): 1,845 s on 60 vCPUs (AMD EPYC).", "r²SCAN single point in our DFT code, 3 runs (212 to 285 atoms): 285 to 505 s each on 60 vCPUs (AMD EPYC)."]}